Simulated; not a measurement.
{"material": "F in Ti at 900 K", "family": "solutes at the grain boundaries of liners, plugs and other chip metals", "design": {"metal": "Ti", "solute": "F", "kelvin": 900}, "subject": "A solute's segregation to high-angle grain boundaries of a metal", "method": "The DFT code: r²SCAN with PAW at 420 eV and Gaussian smearing of 0.2 eV, extrapolated to none, with spin where the host is Co, and a starting spin on solutes that may keep one. One solute lies in a crystal of 96 to 128 atoms, or at one of three high-angle boundaries in a periodic bicrystal of 80 to 112. The learned potential PET-OMat (or PET-MAD, for Ti, and for O and F in Co, Mo and W) picks up to four sites at each, and DFT relaxes them. The boundaries' widths, the harmonic vibrations and the thermal expansion come from such a potential. White and Coghlan's isotherm combines the sites. Each energy is corrected, from DFT's stress, for the strain that the cell would release if the grain could swell or the boundary widen. The boundary's stiffness is the potential's.", "check_against_measurements": {"summary": "No usable free energy of one solute was found measured in any of these metals, so the checks are on others. On fourteen pairs in Cu, Ni, Al, Pt and Nb, the change between two solutes was 0.28 eV off, against 0.46 for predicting no change, and on ten in Fe it was 0.55 against 0.35, mostly since P and S were 1.1 and 0.7 eV too strong, with nearly every large change in the right direction. The measured values were about 0.6 of ours, so the error grows with the strength. Four pairs in hcp metals were checked, which is too few for a verdict. Ca and Y in Mg (−0.37 and −0.25 eV) were near the −0.32 and −0.27 that we derived from single boundaries' profiles (Mouhib 2024, whose own value from the peak is about −0.16, and Robson 2016). Co and Cr in Zr were too strong by 1.2 and 0.5 eV, against tracer diffusion's −0.07 and 0 (Corvalán Moya 2007), and the cause is unchecked. In an as-grown Ru film, which needn't be at equilibrium, one impurity that segregates in our calculation wasn't enriched at the boundaries (Wang and co-workers). Nothing checks the deepest site or the added volume, and the clean boundaries' energies, which the reports print, failed a check against hot metals, by threefold in W and Mo.", "properties": {"free energy of segregation to the boundaries": {"bar": "unchecked", "least_change_taken_as_resolved": "0.7 eV"}}, "failed": {"a clean boundary's energy": "an error in a change of 0.60 in the logarithm, against a bar of 0.30 and 0.50 for predicting no change"}}, "limits": "Three ordered boundaries stand for a polycrystal's. The sites fill independently, so solutes neither attract nor repel one another, beyond their own images 5 to 10 Å away. Whether the solute would dissolve or precipitate isn't tested. A site is set aside if the boundary rebuilds around it and stays so without the solute. In the small cell one grain can slide about 1 Å towards a solute. Such sites are kept, and their number is rough. A solute with no preference comes out near −0.05 eV, since the sites that are counted can make several monolayers. The boundaries in Ti, hcp Co and Au include twins or other boundaries of low energy, since some that are more general rebuild in the potential. r²SCAN in the DFT code gives hcp Co a fault of −75 mJ/m², against a measured 27 (Korner 1983), and magnetises Pd, which is held nonmagnetic here. The causes are unchecked. A solute with spin starts from one state in each cell, and no lower one is sought. In test cells of non-magnetic metals, of which only Cu's had a grain boundary, other starts lowered none by more than 0.13 eV, except Co in Au (0.7 eV). At the twist boundaries of Ti and hcp Co, the k-mesh lacks some of the cell's symmetry along its long axis, which the DFT code may warn of. The effect wasn't measured.", "values": [{"property": "volume that one dissolved atom adds", "value": 6.134, "unit": "Å³"}, {"property": "free energy of segregation to the boundaries", "value": -0.166, "unit": "eV"}, {"property": "segregation energy at the deepest site that was calculated", "value": -0.149, "unit": "eV"}], "free_energy_of_segregation_eV_by_kelvin": {"400": -0.127, "500": -0.133, "600": -0.14, "700": -0.148, "800": -0.157, "900": -0.166}, "report": "Ti is hcp here, with a = 2.935 Å, c = 4.637 Å and a bulk modulus of 118 GPa.\nIn the grain, F (interstitial, 6 neighbours at 2.15 Å and the next at 3.61) changes the volume by +6.13 Å³, or +35% of one Ti atom's. The learned potential PET-MAD relaxed that cell, and r²SCAN relaxed it further.\nAnother site there (interstitial, 5 neighbours at 1.98–2.29 Å and the next at 3.39) is 0.78 eV higher.\nThe energy to move one F from the grain to each site, without vibrations, so that a negative one attracts it. The learned potential PET-MAD picked and first relaxed these sites, and r²SCAN in the DFT code relaxed them further wherever its forces asked for that. A site's number names a place in that clean boundary, and is the same for every solute in this metal. Its count can take in other sites that are nearly alike.\n  Σ13(31-40) tilt, clean 0.84 J/m² at 0 K:\n    -0.06 eV, counted as 2.0 sites/nm² (interstitial, with like sites only 2.87 Å apart, 6 neighbours at 2.14–2.21 Å and the next at 3.48)\n    +0.02 eV, counted as 3.1 sites/nm² (interstitial, 6 neighbours at 2.13–2.18 Å and the next at 3.55)\n    +0.04 eV, counted as 4.1 sites/nm² (interstitial, 6 neighbours at 2.12–2.22 Å and the next at 3.38)\n    +0.42 eV, counted as 2.0 sites/nm² (in place of one Ti, 1.3 Å from site 1, 5 neighbours at 2.06–2.39 Å and the next at 3.43)\n  (10-11) twin, clean 0.12 J/m² at 0 K:\n    -0.10 eV, counted as 6.4 sites/nm² (interstitial, with like sites only 2.94 Å apart, 6 neighbours at 2.15–2.17 Å and the next at 3.50)\n    -0.07 eV, counted as 48.3 sites/nm² (interstitial, with like sites only 2.94 Å apart, 6 neighbours at 2.15–2.16 Å and the next at 3.61)\n    -0.06 eV, counted as 12.9 sites/nm² (interstitial, with like sites only 2.94 Å apart, 6 neighbours at 2.13–2.23 Å and the next at 3.50)\n  Σ7(0001) twist, clean 0.39 J/m² at 0 K:\n    -0.15 eV, counted as 23.0 sites/nm² (interstitial, 6 neighbours at 2.15–2.17 Å and the next at 3.60)\n    -0.02 eV, counted as 21.1 sites/nm² (interstitial, 6 neighbours at 2.15–2.16 Å and the next at 3.60)\n    -0.00 eV, counted as 11.5 sites/nm² (interstitial, 6 neighbours at 2.14–2.18 Å and the next at 3.50)\nTo the three boundaries together, at 900 K and a quarter of a monolayer, the free energy of segregation is -0.17 eV. It would be -0.19 without the vibrations and thermal expansion, which are the learned potential's, on the structures that it relaxed.", "cells": [{"cell": "clean grain", "k_mesh": [5, 5, 4], "energy_eV": -240419.26746947475, "stress_GPa": [[-0.0823, -0.0, 0.0], [-0.0, -0.0823, 0.0], [0.0, 0.0, -0.0944]], "total_site_moment_bohr_magnetons": 0.0, "start_made_by": "the ideal lattice", "start_angstrom": {"symbols": ["Ti", "Ti", "Ti", "Ti", "Ti", "Ti", "Ti", "Ti", "Ti", "Ti", "Ti", "Ti", "Ti", "Ti", "Ti", "Ti", "Ti", "Ti", "Ti", "Ti", "Ti", "Ti", "Ti", "Ti", "Ti", "Ti", "Ti", "Ti", "Ti", "Ti", "Ti", "Ti", "Ti", "Ti", "Ti", "Ti", "Ti", "Ti", "Ti", "Ti", "Ti", "Ti", "Ti", "Ti", "Ti", "Ti", "Ti", "Ti", "Ti", "Ti", "Ti", "Ti", "Ti", "Ti", "Ti", "Ti", "Ti", "Ti", "Ti", "Ti", "Ti", "Ti", "Ti", "Ti", "Ti", "Ti", "Ti", "Ti", "Ti", "Ti", "Ti", "Ti", "Ti", "Ti", "Ti", "Ti", "Ti", "Ti", "Ti", "Ti", "Ti", "Ti", "Ti", "Ti", "Ti", "Ti", "Ti", "Ti", "Ti", "Ti", "Ti", "Ti", "Ti", "Ti", "Ti", "Ti"], "cell": [[11.7404, 0.0, 0.0], [-5.8702, 10.167485, 0.0], [0.0, 0.0, 13.9107]], "positions": [[0.0, 0.0, 0.0], [0.0, 1.694581, 2.31845], [0.0, 0.0, 4.6369], [0.0, 1.694581, 6.95535], [0.0, 0.0, 9.2738], [0.0, 1.694581, 11.59225], [-1.46755, 2.541871, 0.0], [-1.46755, 4.236452, 2.31845], [-1.46755, 2.541871, 4.6369], [-1.46755, 4.236452, 6.95535], [-1.46755, 2.541871, 9.2738], [-1.46755, 4.236452, 11.59225], [-2.9351, 5.083742, 0.0], [-2.9351, 6.778323, 2.31845], [-2.9351, 5.083742, 4.6369], [-2.9351, 6.778323, 6.95535], [-2.9351, 5.083742, 9.2738], [-2.9351, 6.778323, 11.59225], [-4.40265, 7.625613, 0.0], [-4.40265, 9.320194, 2.31845], [-4.40265, 7.625613, 4.6369], [-4.40265, 9.320194, 6.95535], [-4.40265, 7.625613, 9.2738], [-4.40265, 9.320194, 11.59225], [2.9351, 0.0, 0.0], [2.9351, 1.694581, 2.31845], [2.9351, 0.0, 4.6369], [2.9351, 1.694581, 6.95535], [2.9351, 0.0, 9.2738], [2.9351, 1.694581, 11.59225], [1.46755, 2.541871, 0.0], [1.46755, 4.236452, 2.31845], [1.46755, 2.541871, 4.6369], [1.46755, 4.236452, 6.95535], [1.46755, 2.541871, 9.2738], [1.46755, 4.236452, 11.59225], [0.0, 5.083742, 0.0], [0.0, 6.778323, 2.31845], [0.0, 5.083742, 4.6369], [0.0, 6.778323, 6.95535], [0.0, 5.083742, 9.2738], [0.0, 6.778323, 11.59225], [-1.46755, 7.625613, 0.0], [-1.46755, 9.320194, 2.31845], [-1.46755, 7.625613, 4.6369], [-1.46755, 9.320194, 6.95535], [-1.46755, 7.625613, 9.2738], [-1.46755, 9.320194, 11.59225], [5.8702, 0.0, 0.0], [5.8702, 1.694581, 2.31845], [5.8702, 0.0, 4.6369], [5.8702, 1.694581, 6.95535], [5.8702, 0.0, 9.2738], [5.8702, 1.694581, 11.59225], [4.40265, 2.541871, 0.0], [4.40265, 4.236452, 2.31845], [4.40265, 2.541871, 4.6369], [4.40265, 4.236452, 6.95535], [4.40265, 2.541871, 9.2738], [4.40265, 4.236452, 11.59225], [2.9351, 5.083742, 0.0], [2.9351, 6.778323, 2.31845], [2.9351, 5.083742, 4.6369], [2.9351, 6.778323, 6.95535], [2.9351, 5.083742, 9.2738], [2.9351, 6.778323, 11.59225], [1.46755, 7.625613, 0.0], [1.46755, 9.320194, 2.31845], [1.46755, 7.625613, 4.6369], [1.46755, 9.320194, 6.95535], [1.46755, 7.625613, 9.2738], [1.46755, 9.320194, 11.59225], [8.8053, 0.0, 0.0], [8.8053, 1.694581, 2.31845], [8.8053, 0.0, 4.6369], [8.8053, 1.694581, 6.95535], [8.8053, 0.0, 9.2738], [8.8053, 1.694581, 11.59225], [7.33775, 2.541871, 0.0], [7.33775, 4.236452, 2.31845], [7.33775, 2.541871, 4.6369], [7.33775, 4.236452, 6.95535], [7.33775, 2.541871, 9.2738], [7.33775, 4.236452, 11.59225], [5.8702, 5.083742, 0.0], [5.8702, 6.778323, 2.31845], [5.8702, 5.083742, 4.6369], [5.8702, 6.778323, 6.95535], [5.8702, 5.083742, 9.2738], [5.8702, 6.778323, 11.59225], [4.40265, 7.625613, 0.0], [4.40265, 9.320194, 2.31845], [4.40265, 7.625613, 4.6369], [4.40265, 9.320194, 6.95535], [4.40265, 7.625613, 9.2738], [4.40265, 9.320194, 11.59225]]}, "relaxed_by_dft_angstrom": {"symbols": ["Ti", "Ti", "Ti", "Ti", "Ti", "Ti", "Ti", "Ti", "Ti", "Ti", "Ti", "Ti", "Ti", "Ti", "Ti", "Ti", "Ti", "Ti", "Ti", "Ti", "Ti", "Ti", "Ti", "Ti", "Ti", "Ti", "Ti", "Ti", "Ti", "Ti", "Ti", "Ti", "Ti", "Ti", "Ti", "Ti", "Ti", "Ti", "Ti", "Ti", "Ti", "Ti", "Ti", "Ti", "Ti", "Ti", "Ti", "Ti", "Ti", "Ti", "Ti", "Ti", "Ti", "Ti", "Ti", "Ti", "Ti", "Ti", "Ti", "Ti", "Ti", "Ti", "Ti", "Ti", "Ti", "Ti", "Ti", "Ti", "Ti", "Ti", "Ti", "Ti", "Ti", "Ti", "Ti", "Ti", "Ti", "Ti", "Ti", "Ti", "Ti", "Ti", "Ti", "Ti", "Ti", "Ti", "Ti", "Ti", "Ti", "Ti", "Ti", "Ti", "Ti", "Ti", "Ti", "Ti"], "cell": [[11.7404, 0.0, 0.0], [-5.8702, 10.167485, 0.0], [0.0, 0.0, 13.9107]], "positions": [[-0.0, -0.0, -0.0], [0.0, 1.694581, 2.31845], [-0.0, -0.0, 4.6369], [0.0, 1.694581, 6.95535], [-0.0, -0.0, 9.2738], [0.0, 1.694581, 11.59225], [-1.46755, 2.541871, -0.0], [-1.46755, 4.236452, 2.31845], [-1.46755, 2.541871, 4.6369], [-1.46755, 4.236452, 6.95535], [-1.46755, 2.541871, 9.2738], [-1.46755, 4.236452, 11.59225], [-2.9351, 5.083742, -0.0], [-2.9351, 6.778323, 2.31845], [-2.9351, 5.083742, 4.6369], [-2.9351, 6.778323, 6.95535], [-2.9351, 5.083742, 9.2738], [-2.9351, 6.778323, 11.59225], [-4.40265, 7.625613, -0.0], [-4.40265, 9.320194, 2.31845], [-4.40265, 7.625613, 4.6369], [-4.40265, 9.320194, 6.95535], [-4.40265, 7.625613, 9.2738], [-4.40265, 9.320194, 11.59225], [2.9351, -0.0, -0.0], [2.9351, 1.694581, 2.31845], [2.9351, -0.0, 4.6369], [2.9351, 1.694581, 6.95535], [2.9351, -0.0, 9.2738], [2.9351, 1.694581, 11.59225], [1.46755, 2.541871, -0.0], [1.46755, 4.236452, 2.31845], [1.46755, 2.541871, 4.6369], [1.46755, 4.236452, 6.95535], [1.46755, 2.541871, 9.2738], [1.46755, 4.236452, 11.59225], [-0.0, 5.083742, -0.0], [-0.0, 6.778323, 2.31845], [-0.0, 5.083742, 4.6369], [-0.0, 6.778323, 6.95535], [-0.0, 5.083742, 9.2738], [-0.0, 6.778323, 11.59225], [-1.46755, 7.625613, -0.0], [-1.46755, 9.320194, 2.31845], [-1.46755, 7.625613, 4.6369], [-1.46755, 9.320194, 6.95535], [-1.46755, 7.625613, 9.2738], [-1.46755, 9.320194, 11.59225], [5.8702, -0.0, -0.0], [5.8702, 1.694581, 2.31845], [5.8702, -0.0, 4.6369], [5.8702, 1.694581, 6.95535], [5.8702, -0.0, 9.2738], [5.8702, 1.694581, 11.59225], [4.40265, 2.541871, -0.0], [4.40265, 4.236452, 2.31845], [4.40265, 2.541871, 4.6369], [4.40265, 4.236452, 6.95535], [4.40265, 2.541871, 9.2738], [4.40265, 4.236452, 11.59225], [2.9351, 5.083742, -0.0], [2.9351, 6.778323, 2.31845], [2.9351, 5.083742, 4.6369], [2.9351, 6.778323, 6.95535], [2.9351, 5.083742, 9.2738], [2.9351, 6.778323, 11.59225], [1.46755, 7.625613, -0.0], [1.46755, 9.320194, 2.31845], [1.46755, 7.625613, 4.6369], [1.46755, 9.320194, 6.95535], [1.46755, 7.625613, 9.2738], [1.46755, 9.320194, 11.59225], [8.8053, -0.0, -0.0], [8.8053, 1.694581, 2.31845], [8.8053, -0.0, 4.6369], [8.8053, 1.694581, 6.95535], [8.8053, -0.0, 9.2738], [8.8053, 1.694581, 11.59225], [7.33775, 2.541871, -0.0], [7.33775, 4.236452, 2.31845], [7.33775, 2.541871, 4.6369], [7.33775, 4.236452, 6.95535], [7.33775, 2.541871, 9.2738], [7.33775, 4.236452, 11.59225], [5.8702, 5.083742, -0.0], [5.8702, 6.778323, 2.31845], [5.8702, 5.083742, 4.6369], [5.8702, 6.778323, 6.95535], [5.8702, 5.083742, 9.2738], [5.8702, 6.778323, 11.59225], [4.40265, 7.625613, -0.0], [4.40265, 9.320194, 2.31845], [4.40265, 7.625613, 4.6369], [4.40265, 9.320194, 6.95535], [4.40265, 7.625613, 9.2738], [4.40265, 9.320194, 11.59225]]}}, {"cell": "grain with one F", "site": "interstitial, 6 neighbours at 2.15 Å and the next at 3.61", "energy_from_the_grain_eV": 0.0, "k_mesh": [5, 5, 4], "energy_eV": -241230.10983636422, "stress_GPa": [[-0.4467, -0.0, -0.0], [-0.0, -0.4467, -0.0], [-0.0, -0.0, -0.6677]], "total_site_moment_bohr_magnetons": 0.0, "start_made_by": "relaxation in the learned potential PET-MAD", "start_angstrom": {"symbols": ["Ti", "Ti", "Ti", "Ti", "Ti", "Ti", "Ti", "Ti", "Ti", "Ti", "Ti", "Ti", "Ti", "Ti", "Ti", "Ti", "Ti", "Ti", "Ti", "Ti", "Ti", "Ti", "Ti", "Ti", "Ti", "Ti", "Ti", "Ti", "Ti", "Ti", "Ti", "Ti", "Ti", "Ti", "Ti", "Ti", "Ti", "Ti", "Ti", "Ti", "Ti", "Ti", "Ti", "Ti", "Ti", "Ti", "Ti", "Ti", "Ti", "Ti", "Ti", "Ti", "Ti", "Ti", "Ti", "Ti", "Ti", "Ti", "Ti", "Ti", "Ti", "Ti", "Ti", "Ti", "Ti", "Ti", "Ti", "Ti", "Ti", "Ti", "Ti", "Ti", "Ti", "Ti", "Ti", "Ti", "Ti", "Ti", "Ti", "Ti", "Ti", "Ti", "Ti", "Ti", "Ti", "Ti", "Ti", "Ti", "Ti", "Ti", "Ti", "Ti", "Ti", "Ti", "Ti", "Ti", "F"], "cell": [[11.7404, 0.0, 0.0], [-5.8702, 10.167485, 0.0], [0.0, 0.0, 13.9107]], "positions": [[-0.066342, -0.034687, -0.090158], [-0.066342, 1.737046, 2.418119], [0.000445, 0.003873, 4.620856], [0.002229, 1.697457, 6.977059], [0.002229, 0.004902, 9.261603], [0.000445, 1.698487, 11.617806], [-1.484461, 2.555798, 0.017249], [-1.468471, 4.229614, 2.33627], [-1.483061, 2.554989, 4.671844], [-1.464798, 4.245461, 6.972852], [-1.46666, 2.54552, 9.288282], [-1.461406, 4.239121, 11.604713], [-2.929452, 5.090619, 0.014995], [-2.944614, 6.786368, 2.33627], [-2.934079, 5.087948, 4.65542], [-2.929053, 6.781626, 6.972852], [-2.938622, 5.085325, 9.291569], [-2.932848, 6.787733, 11.604713], [-4.402176, 7.609429, 0.017249], [-4.402176, 9.246932, 2.418119], [-4.402176, 7.611045, 4.671844], [-4.402176, 9.32611, 6.977059], [-4.402176, 7.629983, 9.288282], [-4.402176, 9.32405, 11.617806], [3.00239, -0.034687, -0.090158], [3.00239, 1.737046, 2.418119], [2.935603, 0.003873, 4.620856], [2.933819, 1.697457, 6.977059], [2.933819, 0.004902, 9.261603], [2.935603, 1.698487, 11.617806], [1.468024, 2.622913, -0.090158], [1.468024, 4.260415, 2.310713], [1.468024, 2.545794, 4.620856], [1.468024, 4.239861, 6.95038], [1.468024, 2.543734, 9.261603], [1.468024, 4.258799, 11.566817], [0.010462, 5.083476, -0.008309], [-0.004701, 6.779225, 2.312966], [-0.001304, 5.082111, 4.633949], [0.00447, 6.78452, 6.947092], [-0.005099, 5.088218, 9.26581], [-7.4e-05, 6.781897, 11.583241], [-1.465681, 7.640231, -0.008309], [-1.449692, 9.314047, 2.310713], [-1.472746, 7.630724, 4.633949], [-1.467492, 9.324324, 6.95038], [-1.469355, 7.624384, 9.26581], [-1.451091, 9.314855, 11.566817], [5.862081, -0.002683, -0.008309], [5.862081, 1.705042, 2.33627], [5.866782, 0.008189, 4.633949], [5.873968, 1.693937, 6.972852], [5.873968, 0.008422, 9.26581], [5.866782, 1.69417, 11.604713], [4.420508, 2.555798, 0.017249], [4.404519, 4.229614, 2.33627], [4.419109, 2.554989, 4.671844], [4.400845, 4.245461, 6.972852], [4.402708, 2.54552, 9.288282], [4.397454, 4.239121, 11.604713], [2.925586, 5.083476, -0.008309], [2.940748, 6.779225, 2.312966], [2.937352, 5.082111, 4.633949], [2.931578, 6.78452, 6.947092], [2.941147, 5.088218, 9.26581], [2.936121, 6.781897, 11.583241], [1.468024, 7.629503, 0.001937], [1.468024, 9.330059, 2.312966], [1.468024, 7.629503, 4.62674], [1.468024, 9.31947, 6.947092], [1.468024, 7.629503, 9.273415], [1.468024, 9.324716, 11.583241], [8.814367, -0.002683, -0.008309], [8.814367, 1.705042, 2.33627], [8.809666, 0.008189, 4.633949], [8.802479, 1.693937, 6.972852], [8.802479, 0.008422, 9.26581], [8.809666, 1.69417, 11.604713], [7.338224, 2.539786, 0.014995], [7.338224, 4.240341, 2.326024], [7.338224, 2.545128, 4.65542], [7.338224, 4.240341, 6.965247], [7.338224, 2.550375, 9.291569], [7.338224, 4.240341, 11.611921], [5.865499, 5.090619, 0.014995], [5.880662, 6.786368, 2.33627], [5.870126, 5.087948, 4.65542], [5.865101, 6.781626, 6.972852], [5.87467, 5.085325, 9.291569], [5.868896, 6.787733, 11.604713], [4.401729, 7.640231, -0.008309], [4.385739, 9.314047, 2.310713], [4.408794, 7.630724, 4.633949], [4.40354, 9.324324, 6.95038], [4.405402, 7.624384, 9.26581], [4.387139, 9.314855, 11.566817], [1.468024, 0.85118, 1.163981]]}, "relaxed_by_dft_angstrom": {"symbols": ["Ti", "Ti", "Ti", "Ti", "Ti", "Ti", "Ti", "Ti", "Ti", "Ti", "Ti", "Ti", "Ti", "Ti", "Ti", "Ti", "Ti", "Ti", "Ti", "Ti", "Ti", "Ti", "Ti", "Ti", "Ti", "Ti", "Ti", "Ti", "Ti", "Ti", "Ti", "Ti", "Ti", "Ti", "Ti", "Ti", "Ti", "Ti", "Ti", "Ti", "Ti", "Ti", "Ti", "Ti", "Ti", "Ti", "Ti", "Ti", "Ti", "Ti", "Ti", "Ti", "Ti", "Ti", "Ti", "Ti", "Ti", "Ti", "Ti", "Ti", "Ti", "Ti", "Ti", "Ti", "Ti", "Ti", "Ti", "Ti", "Ti", "Ti", "Ti", "Ti", "Ti", "Ti", "Ti", "Ti", "Ti", "Ti", "Ti", "Ti", "Ti", "Ti", "Ti", "Ti", "Ti", "Ti", "Ti", "Ti", "Ti", "Ti", "Ti", "Ti", "Ti", "Ti", "Ti", "Ti", "F"], "cell": [[11.7404, 0.0, 0.0], [-5.8702, 10.167485, 0.0], [0.0, 0.0, 13.9107]], "positions": [[-0.054332, -0.027753, -0.076454], [-0.054332, 1.730112, 2.404416], [-0.011363, -0.002945, 4.632034], [0.004304, 1.696259, 6.970289], [0.004304, 0.006101, 9.268373], [-0.011363, 1.705304, 11.606628], [-1.486414, 2.556925, -0.014359], [-1.473883, 4.236356, 2.337939], [-1.485638, 2.556477, 4.667097], [-1.468978, 4.246381, 6.970311], [-1.461038, 2.542274, 9.275482], [-1.466736, 4.243804, 11.591468], [-2.927783, 5.091583, 0.004214], [-2.941481, 6.77831, 2.337939], [-2.935486, 5.087136, 4.64906], [-2.930347, 6.777546, 6.970311], [-2.942558, 5.083052, 9.279594], [-2.931458, 6.780776, 11.591468], [-4.402176, 7.607174, -0.014359], [-4.402176, 9.2608, 2.404416], [-4.402176, 7.60807, 4.667097], [-4.402176, 9.328507, 6.970289], [-4.402176, 7.636475, 9.275482], [-4.402176, 9.310416, 11.606628], [2.99038, -0.027753, -0.076454], [2.99038, 1.730112, 2.404416], [2.947411, -0.002945, 4.632034], [2.931744, 1.696259, 6.970289], [2.931744, 0.006101, 9.268373], [2.947411, 1.705304, 11.606628], [1.468024, 2.609045, -0.076454], [1.468024, 4.262671, 2.342321], [1.468024, 2.559428, 4.632034], [1.468024, 4.233369, 6.96318], [1.468024, 2.541338, 9.268373], [1.468024, 4.261775, 11.571565], [0.007329, 5.091534, -0.009977], [-0.006369, 6.778262, 2.323747], [-0.002694, 5.089069, 4.647193], [0.008406, 6.786792, 6.959067], [-0.003805, 5.092299, 9.26835], [0.001333, 6.782709, 11.589601], [-1.460269, 7.633489, -0.009977], [-1.447738, 9.312919, 2.342321], [-1.467416, 7.626041, 4.647193], [-1.473114, 9.32757, 6.96318], [-1.465174, 7.623464, 9.26835], [-1.448514, 9.313367, 11.571565], [5.870626, -0.003999, -0.009977], [5.870626, 1.706358, 2.337939], [5.873502, 0.005915, 4.647193], [5.876855, 1.697098, 6.970311], [5.876855, 0.005262, 9.26835], [5.873502, 1.696445, 11.591468], [4.422462, 2.556925, -0.014359], [4.409931, 4.236356, 2.337939], [4.421686, 2.556477, 4.667097], [4.405026, 4.246381, 6.970311], [4.397086, 2.542274, 9.275482], [4.402784, 4.243804, 11.591468], [2.928719, 5.091534, -0.009977], [2.942417, 6.778262, 2.323747], [2.938742, 5.089069, 4.647193], [2.927642, 6.786792, 6.959067], [2.939853, 5.092299, 9.26835], [2.934714, 6.782709, 11.589601], [1.468024, 7.629503, 0.003636], [1.468024, 9.331986, 2.323747], [1.468024, 7.629503, 4.628829], [1.468024, 9.314925, 6.959067], [1.468024, 7.629503, 9.283867], [1.468024, 9.323091, 11.589601], [8.805822, -0.003999, -0.009977], [8.805822, 1.706358, 2.337939], [8.802945, 0.005915, 4.647193], [8.799593, 1.697098, 6.970311], [8.799593, 0.005262, 9.26835], [8.802945, 1.696445, 11.591468], [7.338224, 2.537859, 0.004214], [7.338224, 4.240341, 2.324325], [7.338224, 2.546753, 4.64906], [7.338224, 4.240341, 6.954794], [7.338224, 2.554919, 9.279594], [7.338224, 4.240341, 11.609832], [5.863831, 5.091583, 0.004214], [5.877529, 6.77831, 2.337939], [5.871533, 5.087136, 4.64906], [5.866395, 6.777546, 6.970311], [5.878606, 5.083052, 9.279594], [5.867506, 6.780776, 11.591468], [4.396317, 7.633489, -0.009977], [4.383786, 9.312919, 2.342321], [4.403464, 7.626041, 4.647193], [4.409162, 9.32757, 6.96318], [4.401222, 7.623464, 9.26835], [4.384562, 9.313367, 11.571565], [1.468024, 0.85118, 1.163981]]}}, {"cell": "grain with one F", "site": "interstitial, 5 neighbours at 1.98–2.29 Å and the next at 3.39", "energy_from_the_grain_eV": 0.78, "k_mesh": [5, 5, 4], "energy_eV": -241229.31767132238, "stress_GPa": [[-1.0115, -0.0, -0.0], [-0.0, -1.0115, -0.0], [-0.0, -0.0, -0.2993]], "total_site_moment_bohr_magnetons": 0.0, "start_made_by": "relaxation in the learned potential PET-MAD", "start_angstrom": {"symbols": ["Ti", "Ti", "Ti", "Ti", "Ti", "Ti", "Ti", "Ti", "Ti", "Ti", "Ti", "Ti", "Ti", "Ti", "Ti", "Ti", "Ti", "Ti", "Ti", "Ti", "Ti", "Ti", "Ti", "Ti", "Ti", "Ti", "Ti", "Ti", "Ti", "Ti", "Ti", "Ti", "Ti", "Ti", "Ti", "Ti", "Ti", "Ti", "Ti", "Ti", "Ti", "Ti", "Ti", "Ti", "Ti", "Ti", "Ti", "Ti", "Ti", "Ti", "Ti", "Ti", "Ti", "Ti", "Ti", "Ti", "Ti", "Ti", "Ti", "Ti", "Ti", "Ti", "Ti", "Ti", "Ti", "Ti", "Ti", "Ti", "Ti", "Ti", "Ti", "Ti", "Ti", "Ti", "Ti", "Ti", "Ti", "Ti", "Ti", "Ti", "Ti", "Ti", "Ti", "Ti", "Ti", "Ti", "Ti", "Ti", "Ti", "Ti", "Ti", "Ti", "Ti", "Ti", "Ti", "Ti", "F"], "cell": [[11.7404, 0.0, 0.0], [-5.8702, 10.167485, 0.0], [0.0, 0.0, 13.9107]], "positions": [[0.000474, 0.003889, -0.001398], [0.000474, 1.974656, 2.316944], [0.000474, 0.003889, 4.623951], [0.000474, 1.674882, 6.946115], [0.000474, 0.003889, 9.269693], [0.000474, 1.673402, 11.598095], [-1.467841, 2.557387, -0.010628], [-1.525718, 4.268559, 2.317097], [-1.467645, 2.557338, 4.644465], [-1.455739, 4.243196, 6.956658], [-1.466292, 2.545751, 9.272512], [-1.455807, 4.243208, 11.588399], [-2.938408, 5.085448, -0.02348], [-2.939509, 6.717318, 2.317097], [-2.939129, 5.085032, 4.657306], [-2.926485, 6.790604, 6.956658], [-2.936994, 5.086264, 9.272554], [-2.926509, 6.790539, 11.588399], [-4.39249, 7.623027, -0.010628], [-4.162992, 9.185991, 2.316944], [-4.392434, 7.623222, 4.644465], [-4.422604, 9.335877, 6.946115], [-4.401792, 7.630187, 9.272512], [-4.423886, 9.336618, 11.598095], [2.946025, -0.001262, -0.010628], [2.939957, 1.701001, 2.316352], [2.945884, -0.001408, 4.644465], [2.943193, 1.702869, 6.959861], [2.935173, 0.003214, 9.272512], [2.943142, 1.70284, 11.585947], [1.468788, 2.557387, -0.010628], [1.526665, 4.268559, 2.317097], [1.468592, 2.557338, 4.644465], [1.456686, 4.243196, 6.956658], [1.467239, 2.545751, 9.272512], [1.456754, 4.243208, 11.588399], [0.000474, 5.070287, 0.028456], [0.000474, 6.782212, 2.31723], [0.000474, 5.071989, 4.606693], [0.000474, 6.782212, 6.937169], [0.000474, 5.094667, 9.27245], [0.000474, 6.782212, 11.608247], [-1.482097, 7.638175, 0.028456], [-1.413318, 9.36076, 2.317097], [-1.480623, 7.637324, 4.606693], [-1.470273, 9.312837, 6.956658], [-1.460984, 7.625985, 9.27245], [-1.470229, 9.312891, 11.588399], [5.870674, 0.008255, -0.02348], [5.870674, 1.706779, 2.316877], [5.870674, 0.009089, 4.657306], [5.870674, 1.69727, 6.954875], [5.870674, 0.006623, 9.272554], [5.870674, 1.697069, 11.590135], [4.403349, 2.54589, -0.003994], [4.410319, 4.236187, 2.316877], [4.403392, 2.545915, 4.637832], [4.402085, 4.240941, 6.954875], [4.404892, 2.546781, 9.272445], [4.40191, 4.241041, 11.590135], [2.939355, 5.085448, -0.02348], [2.940457, 6.717318, 2.317097], [2.940077, 5.085032, 4.657306], [2.927432, 6.790604, 6.956658], [2.937942, 5.086264, 9.272554], [2.927456, 6.790539, 11.588399], [1.483044, 7.638175, 0.028456], [1.414265, 9.36076, 2.317097], [1.48157, 7.637324, 4.606693], [1.47122, 9.312837, 6.956658], [1.461931, 7.625985, 9.27245], [1.471176, 9.312891, 11.588399], [8.795322, -0.001262, -0.010628], [8.80139, 1.701001, 2.316352], [8.795463, -0.001408, 4.644465], [8.798154, 1.702869, 6.959861], [8.806174, 0.003214, 9.272512], [8.798205, 1.70284, 11.585947], [7.337998, 2.54589, -0.003994], [7.331028, 4.236187, 2.316877], [7.337955, 2.545915, 4.637832], [7.339262, 4.240941, 6.954875], [7.336455, 2.546781, 9.272445], [7.339437, 4.241041, 11.590135], [5.870674, 5.087371, -0.003994], [5.870674, 6.77715, 2.316352], [5.870674, 5.087321, 4.637832], [5.870674, 6.773414, 6.959861], [5.870674, 5.085589, 9.272445], [5.870674, 6.773473, 11.585947], [4.393437, 7.623027, -0.010628], [4.163939, 9.185991, 2.316944], [4.393381, 7.623222, 4.644465], [4.423551, 9.335877, 6.946115], [4.40274, 7.630187, 9.272512], [4.424833, 9.336618, 11.598095], [0.000474, 0.003889, 2.345847]]}, "relaxed_by_dft_angstrom": {"symbols": ["Ti", "Ti", "Ti", "Ti", "Ti", "Ti", "Ti", "Ti", "Ti", "Ti", "Ti", "Ti", "Ti", "Ti", "Ti", "Ti", "Ti", "Ti", "Ti", "Ti", "Ti", "Ti", "Ti", "Ti", "Ti", "Ti", "Ti", "Ti", "Ti", "Ti", "Ti", "Ti", "Ti", "Ti", "Ti", "Ti", "Ti", "Ti", "Ti", "Ti", "Ti", "Ti", "Ti", "Ti", "Ti", "Ti", "Ti", "Ti", "Ti", "Ti", "Ti", "Ti", "Ti", "Ti", "Ti", "Ti", "Ti", "Ti", "Ti", "Ti", "Ti", "Ti", "Ti", "Ti", "Ti", "Ti", "Ti", "Ti", "Ti", "Ti", "Ti", "Ti", "Ti", "Ti", "Ti", "Ti", "Ti", "Ti", "Ti", "Ti", "Ti", "Ti", "Ti", "Ti", "Ti", "Ti", "Ti", "Ti", "Ti", "Ti", "Ti", "Ti", "Ti", "Ti", "Ti", "Ti", "F"], "cell": [[11.7404, 0.0, 0.0], [-5.8702, 10.167485, 0.0], [0.0, 0.0, 13.9107]], "positions": [[0.000474, 0.003889, 0.026442], [0.000474, 1.986073, 2.316779], [0.000474, 0.003889, 4.597631], [0.000474, 1.667579, 6.942095], [0.000474, 0.003889, 9.270004], [0.000474, 1.668929, 11.602551], [-1.482821, 2.559097, -0.021344], [-1.532868, 4.270175, 2.3174], [-1.483362, 2.559386, 4.655311], [-1.45295, 4.243425, 6.963863], [-1.456146, 2.541484, 9.272491], [-1.453054, 4.243202, 11.581444], [-2.932468, 5.088878, -0.028649], [-2.941686, 6.710318, 2.3174], [-2.932129, 5.089073, 4.663858], [-2.924892, 6.792904, 6.963863], [-2.939408, 5.084871, 9.272553], [-2.925138, 6.792925, 11.581444], [-4.398499, 7.609199, -0.021344], [-4.153105, 9.180282, 2.316779], [-4.398519, 7.608586, 4.655311], [-4.428928, 9.339529, 6.942095], [-4.400415, 7.641107, 9.272491], [-4.42776, 9.338854, 11.602551], [2.954996, 0.010856, -0.021344], [2.932208, 1.696527, 2.318544], [2.955517, 0.01118, 4.655311], [2.950399, 1.707029, 6.964265], [2.926405, -0.003439, 9.272491], [2.949501, 1.70651, 11.582233], [1.483768, 2.559097, -0.021344], [1.533816, 4.270175, 2.3174], [1.48431, 2.559386, 4.655311], [1.453898, 4.243425, 6.963863], [1.457093, 2.541484, 9.272491], [1.454002, 4.243202, 11.581444], [0.000474, 5.079167, 0.027834], [0.000474, 6.782212, 2.317034], [0.000474, 5.078854, 4.606137], [0.000474, 6.782212, 6.928872], [0.000474, 5.102206, 9.272766], [0.000474, 6.782212, 11.616499], [-1.474407, 7.633735, 0.027834], [-1.408343, 9.366144, 2.3174], [-1.474678, 7.633892, 4.606137], [-1.471468, 9.310308, 6.963863], [-1.454454, 7.622215, 9.272766], [-1.47161, 9.31051, 11.581444], [5.870674, 0.001396, -0.028649], [5.870674, 1.699832, 2.317524], [5.870674, 0.001006, 4.663858], [5.870674, 1.701144, 6.955271], [5.870674, 0.009411, 9.272553], [5.870674, 1.701113, 11.590496], [4.403633, 2.546054, 0.001432], [4.404304, 4.23966, 2.317524], [4.404035, 2.546286, 4.63405], [4.40544, 4.239004, 6.955271], [4.404592, 2.546608, 9.273128], [4.405412, 4.23902, 11.590496], [2.933415, 5.088878, -0.028649], [2.942633, 6.710318, 2.3174], [2.933077, 5.089073, 4.663858], [2.92584, 6.792904, 6.963863], [2.940355, 5.084871, 9.272553], [2.926085, 6.792925, 11.581444], [1.475354, 7.633735, 0.027834], [1.409291, 9.366144, 2.3174], [1.475625, 7.633892, 4.606137], [1.472416, 9.310308, 6.963863], [1.455402, 7.622215, 9.272766], [1.472557, 9.31051, 11.581444], [8.786352, 0.010856, -0.021344], [8.80914, 1.696527, 2.318544], [8.78583, 0.01118, 4.655311], [8.790949, 1.707029, 6.964265], [8.814943, -0.003439, 9.272491], [8.791847, 1.70651, 11.582233], [7.337714, 2.546054, 0.001432], [7.337044, 4.23966, 2.317524], [7.337313, 2.546286, 4.63405], [7.335908, 4.239004, 6.955271], [7.336755, 2.546608, 9.273128], [7.335935, 4.23902, 11.590496], [5.870674, 5.087043, 0.001432], [5.870674, 6.786099, 2.318544], [5.870674, 5.086579, 4.63405], [5.870674, 6.765094, 6.964265], [5.870674, 5.085936, 9.273128], [5.870674, 6.766131, 11.582233], [4.399446, 7.609199, -0.021344], [4.154052, 9.180282, 2.316779], [4.399467, 7.608586, 4.655311], [4.429876, 9.339529, 6.942095], [4.401362, 7.641107, 9.272491], [4.428707, 9.338854, 11.602551], [0.000474, 0.003889, 2.318074]]}}, {"cell": "clean Σ13(31-40) tilt boundary", "k_mesh": [4, 3, 2], "energy_eV": -280478.9120762817, "stress_GPa": [[-3.136, -0.0759, -0.1435], [-0.0759, -0.3206, -0.0244], [-0.1435, -0.0244, -0.8672]], "total_site_moment_bohr_magnetons": 0.0, "start_made_by": "relaxation in the learned potential PET-MAD", "start_angstrom": {"symbols": ["Ti", "Ti", "Ti", "Ti", "Ti", "Ti", "Ti", "Ti", "Ti", "Ti", "Ti", "Ti", "Ti", "Ti", "Ti", "Ti", "Ti", "Ti", "Ti", "Ti", "Ti", "Ti", "Ti", "Ti", "Ti", "Ti", "Ti", "Ti", "Ti", "Ti", "Ti", "Ti", "Ti", "Ti", "Ti", "Ti", "Ti", "Ti", "Ti", "Ti", "Ti", "Ti", "Ti", "Ti", "Ti", "Ti", "Ti", "Ti", "Ti", "Ti", "Ti", "Ti", "Ti", "Ti", "Ti", "Ti", "Ti", "Ti", "Ti", "Ti", "Ti", "Ti", "Ti", "Ti", "Ti", "Ti", "Ti", "Ti", "Ti", "Ti", "Ti", "Ti", "Ti", "Ti", "Ti", "Ti", "Ti", "Ti", "Ti", "Ti", "Ti", "Ti", "Ti", "Ti", "Ti", "Ti", "Ti", "Ti", "Ti", "Ti", "Ti", "Ti", "Ti", "Ti", "Ti", "Ti", "Ti", "Ti", "Ti", "Ti", "Ti", "Ti", "Ti", "Ti", "Ti", "Ti", "Ti", "Ti", "Ti", "Ti", "Ti", "Ti"], "cell": [[9.2738, 0.0, 0.0], [0.0, 10.582654, 0.0], [2.086605, -4.938572, 19.524311]], "positions": [[8.28454, 0.054344, 15.128377], [10.50137, 6.194177, 14.885966], [7.538523, 2.852863, 15.818952], [10.363365, -1.494287, 15.483573], [8.005874, 5.680644, 16.382661], [10.213457, 1.228113, 16.4364], [7.984972, -2.030272, 17.153544], [10.044853, 4.093215, 16.814181], [7.900077, 0.761094, 18.014877], [10.309619, -3.689929, 17.655989], [7.80404, 3.67524, 18.53224], [10.24223, -0.876169, 18.376243], [7.956606, -4.107916, 19.294708], [10.191912, 2.090138, 19.084585], [1.199149, 3.616692, 0.462917], [3.434455, 9.814746, 0.252795], [1.148831, 6.582999, 1.17126], [3.587021, 2.03159, 1.015263], [1.081442, 9.396759, 1.891513], [3.490984, 4.945736, 1.532626], [1.346208, 1.613615, 2.733321], [3.40609, 7.737102, 2.393959], [1.177604, 4.478717, 3.111103], [3.385187, 0.026186, 3.164842], [1.027696, 7.201117, 4.06393], [3.852539, 2.853967, 3.72855], [0.889691, -0.487348, 4.661536], [3.106521, 5.652486, 4.419126], [9.22433, 2.667513, 14.161333], [3.19349, -2.632634, 14.402546], [8.777668, 5.357126, 13.477312], [1.925109, 0.89383, 13.749151], [9.54044, -2.452385, 12.815077], [2.073404, 3.833525, 13.125368], [9.078475, 0.382243, 12.218897], [2.203842, 6.518549, 12.106542], [9.113709, 3.333952, 11.418415], [2.378839, -1.214925, 11.834881], [9.151986, 6.068601, 10.530876], [2.144233, 1.670867, 11.042547], [9.231581, -1.655996, 10.125378], [2.240914, 4.457767, 10.149531], [9.150147, 1.249063, 9.397972], [2.15948, 7.362826, 9.422124], [9.246828, 4.035963, 8.504955], [2.239075, -0.361771, 9.016626], [9.012222, 6.921755, 7.712621], [2.277352, 2.372878, 8.129088], [9.187219, -0.811719, 7.44096], [2.312587, 5.324586, 7.328606], [9.317657, 1.873305, 6.422135], [1.850622, 8.159215, 6.732426], [9.465952, 4.813, 5.798351], [2.613393, 0.349703, 6.07019], [8.197571, 8.339464, 5.144956], [2.166732, 3.039317, 5.38617], [3.64764, 0.054344, 15.128377], [5.86447, 6.194177, 14.885966], [2.901623, 2.852863, 15.818952], [5.726465, -1.494287, 15.483573], [3.368974, 5.680644, 16.382661], [5.576557, 1.228113, 16.4364], [3.348072, -2.030272, 17.153544], [5.407953, 4.093215, 16.814181], [3.263177, 0.761094, 18.014877], [5.672719, -3.689929, 17.655989], [3.16714, 3.67524, 18.53224], [5.60533, -0.876169, 18.376243], [3.319706, -4.107916, 19.294708], [5.555012, 2.090138, 19.084585], [5.836049, 3.616692, 0.462917], [8.071355, 9.814746, 0.252795], [5.785731, 6.582999, 1.17126], [8.223921, 2.03159, 1.015263], [5.718342, 9.396759, 1.891513], [8.127884, 4.945736, 1.532626], [5.983108, 1.613615, 2.733321], [8.04299, 7.737102, 2.393959], [5.814504, 4.478717, 3.111103], [8.022087, 0.026186, 3.164842], [5.664596, 7.201117, 4.06393], [8.489439, 2.853967, 3.72855], [5.526591, -0.487348, 4.661536], [7.743421, 5.652486, 4.419126], [4.58743, 2.667513, 14.161333], [7.83039, -2.632634, 14.402546], [4.140768, 5.357126, 13.477312], [6.562009, 0.89383, 13.749151], [4.90354, -2.452385, 12.815077], [6.710304, 3.833525, 13.125368], [4.441575, 0.382243, 12.218897], [6.840742, 6.518549, 12.106542], [4.476809, 3.333952, 11.418415], [7.015739, -1.214925, 11.834881], [4.515086, 6.068601, 10.530876], [6.781133, 1.670867, 11.042547], [4.594681, -1.655996, 10.125378], [6.877814, 4.457767, 10.149531], [4.513247, 1.249063, 9.397972], [6.79638, 7.362826, 9.422124], [4.609928, 4.035963, 8.504955], [6.875975, -0.361771, 9.016626], [4.375322, 6.921755, 7.712621], [6.914252, 2.372878, 8.129088], [4.550319, -0.811719, 7.44096], [6.949487, 5.324586, 7.328606], [4.680757, 1.873305, 6.422135], [6.487522, 8.159215, 6.732426], [4.829052, 4.813, 5.798351], [7.250293, 0.349703, 6.07019], [3.560671, 8.339464, 5.144956], [6.803632, 3.039317, 5.38617]]}, "relaxed_by_dft_angstrom": {"symbols": ["Ti", "Ti", "Ti", "Ti", "Ti", "Ti", "Ti", "Ti", "Ti", "Ti", "Ti", "Ti", "Ti", "Ti", "Ti", "Ti", "Ti", "Ti", "Ti", "Ti", "Ti", "Ti", "Ti", "Ti", "Ti", "Ti", "Ti", "Ti", "Ti", "Ti", "Ti", "Ti", "Ti", "Ti", "Ti", "Ti", "Ti", "Ti", "Ti", "Ti", "Ti", "Ti", "Ti", "Ti", "Ti", "Ti", "Ti", "Ti", "Ti", "Ti", "Ti", "Ti", "Ti", "Ti", "Ti", "Ti", "Ti", "Ti", "Ti", "Ti", "Ti", "Ti", "Ti", "Ti", "Ti", "Ti", "Ti", "Ti", "Ti", "Ti", "Ti", "Ti", "Ti", "Ti", "Ti", "Ti", "Ti", "Ti", "Ti", "Ti", "Ti", "Ti", "Ti", "Ti", "Ti", "Ti", "Ti", "Ti", "Ti", "Ti", "Ti", "Ti", "Ti", "Ti", "Ti", "Ti", "Ti", "Ti", "Ti", "Ti", "Ti", "Ti", "Ti", "Ti", "Ti", "Ti", "Ti", "Ti", "Ti", "Ti", "Ti", "Ti"], "cell": [[9.2738, 0.0, 0.0], [0.0, 10.582654, 0.0], [2.086605, -4.938572, 19.524311]], "positions": [[8.266245, -0.003844, 15.125327], [10.488684, 6.119645, 14.911225], [7.601742, 2.863128, 15.837667], [10.343627, -1.551484, 15.533203], [7.991599, 5.681297, 16.443662], [10.244124, 1.194685, 16.413109], [7.950306, -2.040427, 17.19225], [10.093816, 4.073308, 16.882448], [7.910004, 0.767075, 17.980974], [10.285554, -3.683872, 17.661337], [7.833141, 3.657098, 18.557568], [10.222191, -0.878294, 18.394464], [7.947344, -4.088056, 19.29952], [10.214422, 2.043683, 19.083473], [1.176639, 3.663147, 0.464029], [3.443718, 9.794886, 0.247982], [1.16887, 6.585124, 1.153038], [3.55792, 2.049732, 0.989935], [1.105507, 9.390702, 1.886165], [3.481057, 4.939755, 1.566528], [1.297245, 1.633522, 2.665054], [3.440755, 7.747257, 2.355253], [1.146937, 4.512145, 3.134393], [3.399462, 0.025533, 3.103841], [1.047434, 7.258314, 4.0143], [3.789319, 2.843702, 3.709835], [0.902377, -0.412815, 4.636277], [3.124816, 5.710673, 4.422176], [9.23041, 2.62554, 14.116963], [3.206888, -2.692462, 14.452464], [8.82481, 5.311663, 13.444288], [1.936064, 0.812288, 13.72427], [9.512648, -2.419723, 12.813399], [2.11737, 3.764682, 13.100728], [9.10428, 0.410212, 12.159538], [2.169004, 6.491472, 12.125931], [9.143169, 3.333716, 11.389454], [2.366476, -1.235673, 11.780823], [9.128286, 6.096689, 10.534258], [2.159727, 1.670412, 11.020416], [9.245279, -1.649528, 10.119512], [2.241889, 4.450624, 10.15898], [9.149172, 1.256206, 9.388523], [2.145783, 7.356358, 9.427991], [9.231334, 4.036418, 8.527087], [2.262776, -0.389859, 9.013244], [9.024585, 6.942502, 7.76668], [2.247892, 2.373114, 8.158049], [9.222057, -0.784643, 7.421572], [2.286781, 5.296618, 7.387965], [9.273691, 1.942148, 6.446775], [1.878413, 8.126553, 6.734103], [9.454997, 4.894541, 5.823233], [2.566251, 0.395167, 6.103214], [8.184173, 8.399292, 5.095038], [2.160651, 3.08129, 5.43054], [3.629345, -0.003844, 15.125327], [5.851784, 6.119645, 14.911225], [2.964842, 2.863128, 15.837667], [5.706727, -1.551484, 15.533203], [3.354699, 5.681297, 16.443662], [5.607224, 1.194685, 16.413109], [3.313406, -2.040427, 17.19225], [5.456916, 4.073308, 16.882448], [3.273104, 0.767075, 17.980974], [5.648654, -3.683872, 17.661337], [3.196241, 3.657098, 18.557568], [5.585291, -0.878294, 18.394464], [3.310444, -4.088056, 19.29952], [5.577522, 2.043683, 19.083473], [5.813539, 3.663147, 0.464029], [8.080618, 9.794886, 0.247982], [5.80577, 6.585124, 1.153038], [8.19482, 2.049732, 0.989935], [5.742407, 9.390702, 1.886165], [8.117957, 4.939755, 1.566528], [5.934145, 1.633522, 2.665054], [8.077655, 7.747257, 2.355253], [5.783837, 4.512145, 3.134393], [8.036362, 0.025533, 3.103841], [5.684334, 7.258314, 4.0143], [8.426219, 2.843702, 3.709835], [5.539277, -0.412815, 4.636277], [7.761716, 5.710673, 4.422176], [4.59351, 2.62554, 14.116963], [7.843788, -2.692462, 14.452464], [4.18791, 5.311663, 13.444288], [6.572964, 0.812288, 13.72427], [4.875748, -2.419723, 12.813399], [6.75427, 3.764682, 13.100728], [4.46738, 0.410212, 12.159538], [6.805904, 6.491472, 12.125931], [4.506269, 3.333716, 11.389454], [7.003376, -1.235673, 11.780823], [4.491386, 6.096689, 10.534258], [6.796627, 1.670412, 11.020416], [4.608379, -1.649528, 10.119512], [6.878789, 4.450624, 10.15898], [4.512272, 1.256206, 9.388523], [6.782683, 7.356358, 9.427991], [4.594434, 4.036418, 8.527087], [6.899676, -0.389859, 9.013244], [4.387685, 6.942502, 7.76668], [6.884792, 2.373114, 8.158049], [4.585157, -0.784643, 7.421572], [6.923681, 5.296618, 7.387965], [4.636791, 1.942148, 6.446775], [6.515313, 8.126553, 6.734103], [4.818097, 4.894541, 5.823233], [7.203151, 0.395167, 6.103214], [3.547273, 8.399292, 5.095038], [6.797551, 3.08129, 5.43054]]}}, {"cell": "Σ13(31-40) tilt boundary with one F", "site": "interstitial, with like sites only 2.87 Å apart, 6 neighbours at 2.14–2.21 Å and the next at 3.48", "energy_from_the_grain_eV": -0.057, "k_mesh": [4, 3, 2], "energy_eV": -281289.81616668554, "stress_GPa": [[-3.5306, -0.0067, -0.1273], [-0.0067, -0.6397, -0.0143], [-0.1273, -0.0143, -1.1613]], "total_site_moment_bohr_magnetons": 0.0, "start_made_by": "relaxation in the learned potential PET-MAD", "start_angstrom": {"symbols": ["Ti", "Ti", "Ti", "Ti", "Ti", "Ti", "Ti", "Ti", "Ti", "Ti", "Ti", "Ti", "Ti", "Ti", "Ti", "Ti", "Ti", "Ti", "Ti", "Ti", "Ti", "Ti", "Ti", "Ti", "Ti", "Ti", "Ti", "Ti", "Ti", "Ti", "Ti", "Ti", "Ti", "Ti", "Ti", "Ti", "Ti", "Ti", "Ti", "Ti", "Ti", "Ti", "Ti", "Ti", "Ti", "Ti", "Ti", "Ti", "Ti", "Ti", "Ti", "Ti", "Ti", "Ti", "Ti", "Ti", "Ti", "Ti", "Ti", "Ti", "Ti", "Ti", "Ti", "Ti", "Ti", "Ti", "Ti", "Ti", "Ti", "Ti", "Ti", "Ti", "Ti", "Ti", "Ti", "Ti", "Ti", "Ti", "Ti", "Ti", "Ti", "Ti", "Ti", "Ti", "Ti", "Ti", "Ti", "Ti", "Ti", "Ti", "Ti", "Ti", "Ti", "Ti", "Ti", "Ti", "Ti", "Ti", "Ti", "Ti", "Ti", "Ti", "Ti", "Ti", "Ti", "Ti", "Ti", "Ti", "Ti", "Ti", "Ti", "Ti", "F"], "cell": [[9.2738, 0.0, 0.0], [0.0, 10.582654, 0.0], [2.086605, -4.938572, 19.524311]], "positions": [[8.265741, 0.012829, 15.105392], [10.492753, 6.114849, 14.872731], [7.603761, 2.874921, 15.829947], [10.322169, -1.53926, 15.553466], [8.001243, 5.702141, 16.439636], [10.251178, 1.212251, 16.415044], [7.90098, -2.002041, 17.194373], [10.068603, 4.056486, 16.83492], [7.91476, 0.791463, 17.961667], [10.17762, -3.567451, 17.610506], [7.882041, 3.674801, 18.558087], [10.205804, -0.872883, 18.394197], [7.975653, -4.071845, 19.290769], [10.233035, 2.023446, 19.10147], [1.184574, 3.649314, 0.476679], [3.425241, 9.785193, 0.248502], [1.186494, 6.579301, 1.158195], [3.582012, 2.052136, 1.000369], [1.103002, 9.375458, 1.91724], [3.49277, 4.93282, 1.596301], [1.305092, 1.640549, 2.65076], [3.439791, 7.743624, 2.362998], [1.149132, 4.514525, 3.153055], [3.395726, 0.03454, 3.10559], [1.050257, 7.256345, 4.025111], [3.799671, 2.843444, 3.721422], [0.903072, -0.408191, 4.64191], [3.134153, 5.714628, 4.434088], [9.23301, 2.627044, 14.113117], [3.204878, -2.709923, 14.467683], [8.821708, 5.309867, 13.441568], [1.928793, 0.811999, 13.716234], [9.505849, -2.412451, 12.812133], [2.114648, 3.765593, 13.091055], [9.09979, 0.414691, 12.149563], [2.173277, 6.497896, 12.114909], [9.141864, 3.33412, 11.379338], [2.364142, -1.234284, 11.78194], [9.128132, 6.097402, 10.533834], [2.158151, 1.671441, 11.014807], [9.244376, -1.649958, 10.122432], [2.243513, 4.454972, 10.156388], [9.149067, 1.256121, 9.384804], [2.145666, 7.358398, 9.423286], [9.231481, 4.036195, 8.530405], [2.262825, -0.38831, 9.013572], [9.024869, 6.942615, 7.768372], [2.247708, 2.377338, 8.158766], [9.224416, -0.78951, 7.425665], [2.289031, 5.297161, 7.389407], [9.275634, 1.938507, 6.454843], [1.880584, 8.128549, 6.73557], [9.457286, 4.891433, 5.832001], [2.567175, 0.39702, 6.109446], [8.191094, 8.400622, 5.105317], [2.163968, 3.079915, 5.434174], [3.627005, -0.002648, 15.106103], [5.844877, 6.115566, 14.914044], [2.960834, 2.847043, 15.803687], [5.689228, -1.550715, 15.52582], [3.384805, 5.671177, 16.383192], [5.592004, 1.192346, 16.42423], [3.294422, -2.015449, 17.190609], [5.456064, 4.059349, 16.889059], [3.283477, 0.763024, 18.00049], [5.598619, -3.697097, 17.661755], [3.312742, 3.540256, 18.586922], [5.573765, -0.890936, 18.417937], [3.389498, -4.044116, 19.353195], [5.622088, 2.015356, 19.103596], [5.821065, 3.692353, 0.457897], [8.018648, 9.781791, 0.306455], [5.827305, 6.597107, 1.168288], [8.195945, 2.073777, 1.013141], [5.726092, 9.39791, 1.893803], [8.130474, 4.943902, 1.584926], [5.942841, 1.633911, 2.671956], [8.072978, 7.764301, 2.368347], [5.798677, 4.505342, 3.141215], [8.032387, 0.020363, 3.099486], [5.687417, 7.25817, 4.027173], [8.435631, 2.843527, 3.7245], [5.538253, -0.409473, 4.639931], [7.770066, 5.714194, 4.429248], [4.593174, 2.636056, 14.113675], [7.854372, -2.692735, 14.471079], [4.188584, 5.318319, 13.430198], [6.561654, 0.815794, 13.722357], [4.867445, -2.413133, 12.808166], [6.75315, 3.76261, 13.089851], [4.465127, 0.415295, 12.148973], [6.809518, 6.497797, 12.128762], [4.505231, 3.332283, 11.379809], [6.999607, -1.232275, 11.78507], [4.494006, 6.099395, 10.527493], [6.795224, 1.672133, 11.016549], [4.606037, -1.64911, 10.118721], [6.878509, 4.455733, 10.161539], [4.512085, 1.256339, 9.384084], [6.783141, 7.359617, 9.429815], [4.596306, 4.036212, 8.527799], [6.899886, -0.388298, 9.015173], [4.387013, 6.943808, 7.761369], [6.884252, 2.376856, 8.159881], [4.587432, -0.787478, 7.422442], [6.924897, 5.300477, 7.391389], [4.638675, 1.938749, 6.450275], [6.517719, 8.130665, 6.738027], [4.824089, 4.891159, 5.828655], [7.203849, 0.396418, 6.109641], [3.544591, 8.408505, 5.08898], [6.801725, 3.08255, 5.437272], [2.086518, 5.296043, 18.122242]]}, "relaxed_by_dft_angstrom": {"symbols": ["Ti", "Ti", "Ti", "Ti", "Ti", "Ti", "Ti", "Ti", "Ti", "Ti", "Ti", "Ti", "Ti", "Ti", "Ti", "Ti", "Ti", "Ti", "Ti", "Ti", "Ti", "Ti", "Ti", "Ti", "Ti", "Ti", "Ti", "Ti", "Ti", "Ti", "Ti", "Ti", "Ti", "Ti", "Ti", "Ti", "Ti", "Ti", "Ti", "Ti", "Ti", "Ti", "Ti", "Ti", "Ti", "Ti", "Ti", "Ti", "Ti", "Ti", "Ti", "Ti", "Ti", "Ti", "Ti", "Ti", "Ti", "Ti", "Ti", "Ti", "Ti", "Ti", "Ti", "Ti", "Ti", "Ti", "Ti", "Ti", "Ti", "Ti", "Ti", "Ti", "Ti", "Ti", "Ti", "Ti", "Ti", "Ti", "Ti", "Ti", "Ti", "Ti", "Ti", "Ti", "Ti", "Ti", "Ti", "Ti", "Ti", "Ti", "Ti", "Ti", "Ti", "Ti", "Ti", "Ti", "Ti", "Ti", "Ti", "Ti", "Ti", "Ti", "Ti", "Ti", "Ti", "Ti", "Ti", "Ti", "Ti", "Ti", "Ti", "Ti", "F"], "cell": [[9.2738, 0.0, 0.0], [0.0, 10.582654, 0.0], [2.086605, -4.938572, 19.524311]], "positions": [[8.278295, 0.007359, 15.10481], [10.498532, 6.102429, 14.871436], [7.59267, 2.86267, 15.825529], [10.340006, -1.542382, 15.548578], [7.989559, 5.68436, 16.420344], [10.236795, 1.205629, 16.418166], [7.917918, -1.99798, 17.18756], [10.067619, 4.058185, 16.842249], [7.905468, 0.774568, 17.980137], [10.179736, -3.595361, 17.625168], [7.872157, 3.652796, 18.559532], [10.209602, -0.869972, 18.391748], [7.95562, -4.072039, 19.308502], [10.197815, 2.029739, 19.098576], [1.181807, 3.660093, 0.480738], [3.437063, 9.792358, 0.281859], [1.180198, 6.579313, 1.157722], [3.578034, 2.069271, 1.010023], [1.127037, 9.384342, 1.919094], [3.486998, 4.938996, 1.581785], [1.307123, 1.643357, 2.663869], [3.438164, 7.739977, 2.37061], [1.148014, 4.520834, 3.139439], [3.400818, 0.03797, 3.122924], [1.047407, 7.25603, 4.031535], [3.792986, 2.843857, 3.722795], [0.902476, -0.405316, 4.640881], [3.128555, 5.715071, 4.434938], [9.231933, 2.627743, 14.113506], [3.216511, -2.70731, 14.462357], [8.811663, 5.312909, 13.430975], [1.930578, 0.814668, 13.727044], [9.513361, -2.420389, 12.817409], [2.120281, 3.755821, 13.084885], [9.107739, 0.416088, 12.149531], [2.171561, 6.488961, 12.121552], [9.145892, 3.333227, 11.377073], [2.366337, -1.235236, 11.781894], [9.130361, 6.098424, 10.528552], [2.16226, 1.673002, 11.013537], [9.24468, -1.651292, 10.119953], [2.246629, 4.452537, 10.154371], [9.1501, 1.254848, 9.382962], [2.147955, 7.359696, 9.427873], [9.235164, 4.037692, 8.52392], [2.263442, -0.390703, 9.016581], [9.027376, 6.944483, 7.765473], [2.249421, 2.377077, 8.157827], [9.222868, -0.784039, 7.421644], [2.287907, 5.300873, 7.39051], [9.276126, 1.945229, 6.446606], [1.885825, 8.131239, 6.741056], [9.455759, 4.893668, 5.826871], [2.56448, 0.399696, 6.116525], [8.183218, 8.403245, 5.100077], [2.161606, 3.083057, 5.433302], [3.638588, -0.007732, 15.108776], [5.860253, 6.111243, 14.894793], [2.965991, 2.854498, 15.805163], [5.70657, -1.552823, 15.513806], [3.3819, 5.677376, 16.389737], [5.600386, 1.183046, 16.422628], [3.3286, -2.013083, 17.187959], [5.459721, 4.0629, 16.866072], [3.275647, 0.768885, 17.99683], [5.604353, -3.680752, 17.651419], [3.300755, 3.576581, 18.577523], [5.576769, -0.876226, 18.410377], [3.374781, -4.046456, 19.345402], [5.599928, 2.017897, 19.102994], [5.816846, 3.691354, 0.462487], [8.020676, 9.78594, 0.310547], [5.811198, 6.594613, 1.176053], [8.16713, 2.072752, 1.00709], [5.730503, 9.388555, 1.92143], [8.119287, 4.947443, 1.573941], [5.934633, 1.637709, 2.686463], [8.072242, 7.758354, 2.372475], [5.791354, 4.505154, 3.13595], [8.029808, 0.030422, 3.11464], [5.683699, 7.254227, 4.03176], [8.431524, 2.846698, 3.714918], [5.536244, -0.405145, 4.650337], [7.763732, 5.713252, 4.42682], [4.601423, 2.616056, 14.104028], [7.858695, -2.694541, 14.46175], [4.183795, 5.310662, 13.438631], [6.565241, 0.809526, 13.721767], [4.866385, -2.411871, 12.804358], [6.754332, 3.762728, 13.087477], [4.470994, 0.413402, 12.144733], [6.807979, 6.494944, 12.117925], [4.510875, 3.334855, 11.378203], [7.00668, -1.235292, 11.787882], [4.493273, 6.097701, 10.530807], [6.796789, 1.671407, 11.013745], [4.609633, -1.649355, 10.117704], [6.884079, 4.456887, 10.155417], [4.512281, 1.256887, 9.379561], [6.78349, 7.357337, 9.4297], [4.59929, 4.038299, 8.523775], [6.901325, -0.389353, 9.015986], [4.389934, 6.943462, 7.763446], [6.887322, 2.37645, 8.159762], [4.585157, -0.785356, 7.423317], [6.925208, 5.300928, 7.387596], [4.640152, 1.944172, 6.445534], [6.521762, 8.129538, 6.743468], [4.818935, 4.893139, 5.82716], [7.203889, 0.39759, 6.112095], [3.542467, 8.409912, 5.090847], [6.799928, 3.082392, 5.435573], [2.096351, 5.287411, 18.136303]]}}, {"cell": "Σ13(31-40) tilt boundary with one F", "site": "interstitial, 6 neighbours at 2.13–2.18 Å and the next at 3.55", "energy_from_the_grain_eV": 0.021, "k_mesh": [4, 3, 2], "energy_eV": -281289.73975100304, "stress_GPa": [[-3.6365, -0.0759, -0.1674], [-0.0759, -0.711, 0.0171], [-0.1674, 0.0171, -1.0731]], "total_site_moment_bohr_magnetons": 0.0, "start_made_by": "relaxation in the learned potential PET-MAD", "start_angstrom": {"symbols": ["Ti", "Ti", "Ti", "Ti", "Ti", "Ti", "Ti", "Ti", "Ti", "Ti", "Ti", "Ti", "Ti", "Ti", "Ti", "Ti", "Ti", "Ti", "Ti", "Ti", "Ti", "Ti", "Ti", "Ti", "Ti", "Ti", "Ti", "Ti", "Ti", "Ti", "Ti", "Ti", "Ti", "Ti", "Ti", "Ti", "Ti", "Ti", "Ti", "Ti", "Ti", "Ti", "Ti", "Ti", "Ti", "Ti", "Ti", "Ti", "Ti", "Ti", "Ti", "Ti", "Ti", "Ti", "Ti", "Ti", "Ti", "Ti", "Ti", "Ti", "Ti", "Ti", "Ti", "Ti", "Ti", "Ti", "Ti", "Ti", "Ti", "Ti", "Ti", "Ti", "Ti", "Ti", "Ti", "Ti", "Ti", "Ti", "Ti", "Ti", "Ti", "Ti", "Ti", "Ti", "Ti", "Ti", "Ti", "Ti", "Ti", "Ti", "Ti", "Ti", "Ti", "Ti", "Ti", "Ti", "Ti", "Ti", "Ti", "Ti", "Ti", "Ti", "Ti", "Ti", "Ti", "Ti", "Ti", "Ti", "Ti", "Ti", "Ti", "Ti", "F"], "cell": [[9.2738, 0.0, 0.0], [0.0, 10.582654, 0.0], [2.086605, -4.938572, 19.524311]], "positions": [[8.247041, 0.001885, 15.126022], [10.503525, 6.124951, 14.916606], [7.614165, 2.870259, 15.823818], [10.309536, -1.544755, 15.510104], [8.024118, 5.675219, 16.421196], [10.267113, 1.184912, 16.400643], [7.913765, -2.029166, 17.200703], [10.111252, 4.070919, 16.898824], [7.952379, 0.798409, 17.970303], [10.306991, -3.692097, 17.666141], [7.824577, 3.684878, 18.540821], [10.256937, -0.888225, 18.399929], [7.923397, -4.081486, 19.310893], [10.227678, 2.029267, 19.095059], [1.089637, 3.738803, 0.52531], [3.441822, 9.764193, 0.270538], [1.165104, 6.574217, 1.164573], [3.641014, 2.043948, 1.0631], [1.096287, 9.391267, 1.884361], [3.474484, 4.954748, 1.61492], [1.323502, 1.654238, 2.681881], [3.433582, 7.753261, 2.375628], [1.139058, 4.534272, 3.150798], [3.415592, 0.036866, 3.107368], [1.048718, 7.262939, 4.037598], [3.803322, 2.836154, 3.733628], [0.91179, -0.408892, 4.638577], [3.132511, 5.722678, 4.450569], [9.234764, 2.633431, 14.113845], [3.19547, -2.676662, 14.436638], [8.830301, 5.314812, 13.431204], [1.936123, 0.819514, 13.712429], [9.499749, -2.422673, 12.80072], [2.119147, 3.766828, 13.10212], [9.09648, 0.409266, 12.16144], [2.166079, 6.492369, 12.124215], [9.144504, 3.331277, 11.388389], [2.354464, -1.23091, 11.776341], [9.12764, 6.095917, 10.528883], [2.159262, 1.668798, 11.021217], [9.241746, -1.648242, 10.116758], [2.243974, 4.451608, 10.165992], [9.151065, 1.25477, 9.392073], [2.145049, 7.359135, 9.431991], [9.234489, 4.034166, 8.535494], [2.264192, -0.388268, 9.012487], [9.020806, 6.950202, 7.767102], [2.249989, 2.374154, 8.164612], [9.228279, -0.781492, 7.423475], [2.286919, 5.302118, 7.401083], [9.281246, 1.939864, 6.451071], [1.883271, 8.132569, 6.742405], [9.455084, 4.895026, 5.842525], [2.569611, 0.40222, 6.108221], [8.182849, 8.414096, 5.096698], [2.166591, 3.090565, 5.449827], [3.611942, -0.007494, 15.127863], [5.853268, 6.103044, 14.916949], [2.969046, 2.868757, 15.832238], [5.675184, -1.559896, 15.533128], [3.379322, 5.679648, 16.434043], [5.638338, 1.188085, 16.414598], [3.22044, -2.040468, 17.133424], [5.463895, 4.063721, 16.881841], [3.293557, 0.79539, 17.959423], [5.750356, -3.750829, 17.615742], [3.19019, 3.660026, 18.574555], [5.672316, -0.783169, 18.398645], [3.211685, -4.167941, 19.335818], [5.591023, 2.033402, 19.081571], [5.793148, 3.686884, 0.462189], [8.066434, 9.774808, 0.261625], [5.792651, 6.60824, 1.150241], [8.21522, 2.058542, 1.002677], [5.735443, 9.406271, 1.899413], [8.084524, 4.953288, 1.595954], [5.956345, 1.641805, 2.692261], [8.072962, 7.750535, 2.37343], [5.780563, 4.50881, 3.148558], [8.058155, 0.03898, 3.095248], [5.68252, 7.249685, 4.01812], [8.443286, 2.852364, 3.719467], [5.554315, -0.419377, 4.643779], [7.76654, 5.718719, 4.449321], [4.595357, 2.63122, 14.113742], [7.825388, -2.69326, 14.455336], [4.187613, 5.309903, 13.433], [6.569211, 0.810261, 13.720265], [4.872502, -2.421132, 12.80232], [6.757138, 3.762371, 13.100234], [4.461099, 0.404085, 12.164934], [6.809551, 6.493774, 12.125772], [4.505362, 3.329262, 11.390885], [6.995469, -1.23307, 11.780165], [4.492144, 6.096071, 10.533457], [6.795138, 1.668487, 11.023289], [4.605993, -1.647913, 10.119038], [6.879813, 4.449503, 10.166858], [4.514806, 1.253535, 9.393374], [6.781396, 7.36067, 9.431619], [4.596217, 4.031971, 8.534926], [6.901877, -0.387969, 9.012767], [4.38587, 6.945821, 7.769944], [6.888058, 2.374573, 8.16392], [4.59142, -0.78499, 7.428156], [6.923861, 5.298466, 7.405275], [4.647019, 1.933224, 6.455518], [6.516821, 8.128441, 6.736243], [4.822983, 4.893503, 5.838737], [7.210062, 0.401157, 6.104529], [3.553714, 8.407906, 5.104342], [6.804312, 3.090032, 5.445471], [4.48871, -2.492143, 18.84187]]}, "relaxed_by_dft_angstrom": {"symbols": ["Ti", "Ti", "Ti", "Ti", "Ti", "Ti", "Ti", "Ti", "Ti", "Ti", "Ti", "Ti", "Ti", "Ti", "Ti", "Ti", "Ti", "Ti", "Ti", "Ti", "Ti", "Ti", "Ti", "Ti", "Ti", "Ti", "Ti", "Ti", "Ti", "Ti", "Ti", "Ti", "Ti", "Ti", "Ti", "Ti", "Ti", "Ti", "Ti", "Ti", "Ti", "Ti", "Ti", "Ti", "Ti", "Ti", "Ti", "Ti", "Ti", "Ti", "Ti", "Ti", "Ti", "Ti", "Ti", "Ti", "Ti", "Ti", "Ti", "Ti", "Ti", "Ti", "Ti", "Ti", "Ti", "Ti", "Ti", "Ti", "Ti", "Ti", "Ti", "Ti", "Ti", "Ti", "Ti", "Ti", "Ti", "Ti", "Ti", "Ti", "Ti", "Ti", "Ti", "Ti", "Ti", "Ti", "Ti", "Ti", "Ti", "Ti", "Ti", "Ti", "Ti", "Ti", "Ti", "Ti", "Ti", "Ti", "Ti", "Ti", "Ti", "Ti", "Ti", "Ti", "Ti", "Ti", "Ti", "Ti", "Ti", "Ti", "Ti", "Ti", "F"], "cell": [[9.2738, 0.0, 0.0], [0.0, 10.582654, 0.0], [2.086605, -4.938572, 19.524311]], "positions": [[8.254668, 0.002288, 15.128957], [10.495906, 6.106594, 14.899633], [7.607908, 2.861005, 15.837442], [10.325843, -1.543628, 15.488075], [8.011587, 5.655307, 16.416879], [10.244519, 1.1908, 16.408007], [7.935604, -2.023401, 17.179581], [10.109833, 4.066554, 16.901243], [7.928812, 0.787339, 17.994577], [10.302586, -3.693313, 17.646618], [7.834592, 3.657473, 18.554814], [10.245388, -0.870244, 18.389815], [7.928942, -4.103374, 19.309854], [10.217302, 2.050146, 19.0953], [1.118156, 3.718898, 0.508678], [3.469971, 9.779946, 0.270007], [1.162663, 6.583108, 1.174706], [3.636087, 2.034827, 1.04837], [1.1038, 9.390493, 1.890207], [3.507492, 4.958638, 1.577201], [1.294426, 1.634937, 2.699229], [3.438858, 7.753545, 2.36887], [1.144868, 4.519522, 3.13398], [3.410076, 0.03329, 3.127708], [1.045855, 7.264195, 4.033009], [3.799516, 2.845613, 3.721628], [0.900239, -0.415633, 4.649771], [3.128546, 5.715233, 4.422752], [9.237026, 2.642636, 14.125781], [3.200556, -2.688828, 14.453525], [8.828621, 5.317, 13.429937], [1.935439, 0.821333, 13.71435], [9.49962, -2.426997, 12.793036], [2.12276, 3.763834, 13.102394], [9.10228, 0.408842, 12.163109], [2.165137, 6.487651, 12.127691], [9.144906, 3.327439, 11.393608], [2.362601, -1.233414, 11.781185], [9.125439, 6.096324, 10.533621], [2.158316, 1.668731, 11.019918], [9.246729, -1.644458, 10.116542], [2.245639, 4.447597, 10.161893], [9.148892, 1.258559, 9.392047], [2.144911, 7.35633, 9.436539], [9.234631, 4.037533, 8.531241], [2.266416, -0.389461, 9.013063], [9.025124, 6.949121, 7.772887], [2.248439, 2.374236, 8.157838], [9.225526, -0.774809, 7.425483], [2.289565, 5.299604, 7.392009], [9.278034, 1.947067, 6.446525], [1.884093, 8.130445, 6.747463], [9.456855, 4.903002, 5.831745], [2.569529, 0.398944, 6.106042], [8.182376, 8.40258, 5.110087], [2.163228, 3.08732, 5.430796], [3.614461, 0.000291, 15.128124], [5.859637, 6.111372, 14.914802], [2.965015, 2.854797, 15.842731], [5.709411, -1.530695, 15.497151], [3.3466, 5.664614, 16.415589], [5.615185, 1.208243, 16.418972], [3.23979, -2.015393, 17.140177], [5.466493, 4.07556, 16.882993], [3.260003, 0.788084, 17.979443], [5.741995, -3.730891, 17.612262], [3.194944, 3.663182, 18.580398], [5.665292, -0.796396, 18.370104], [3.20914, -4.157544, 19.323433], [5.580582, 2.049699, 19.082441], [5.808218, 3.670884, 0.462514], [8.070177, 9.772222, 0.269677], [5.798441, 6.614294, 1.159132], [8.210688, 2.056203, 1.017328], [5.744547, 9.397194, 1.913278], [8.101147, 4.960047, 1.575426], [5.946602, 1.632858, 2.70572], [8.080125, 7.754521, 2.37465], [5.791381, 4.506859, 3.142005], [8.04984, 0.030757, 3.1136], [5.684742, 7.250449, 4.01985], [8.435548, 2.853828, 3.724382], [5.543451, -0.415677, 4.652827], [7.759399, 5.712183, 4.441059], [4.596425, 2.634924, 14.128697], [7.840212, -2.693618, 14.457711], [4.195673, 5.315149, 13.437714], [6.577646, 0.823991, 13.719942], [4.86707, -2.418253, 12.803383], [6.757993, 3.763789, 13.108494], [4.465043, 0.408154, 12.168078], [6.803363, 6.491699, 12.129587], [4.507338, 3.327684, 11.398321], [6.99978, -1.229977, 11.786522], [4.489433, 6.098031, 10.541521], [6.794251, 1.666339, 11.025049], [4.609727, -1.644149, 10.122201], [6.88011, 4.447439, 10.168877], [4.511189, 1.25954, 9.393942], [6.782003, 7.357467, 9.440468], [4.597532, 4.036659, 8.532159], [6.902055, -0.389794, 9.017922], [4.390247, 6.947066, 7.777771], [6.885133, 2.37272, 8.16605], [4.590575, -0.776432, 7.425785], [6.925687, 5.297342, 7.405047], [4.640389, 1.944703, 6.450553], [6.518133, 8.128022, 6.745447], [4.823558, 4.904729, 5.831576], [7.205492, 0.403001, 6.11043], [3.553325, 8.397865, 5.105789], [6.799262, 3.091166, 5.442924], [4.471381, -2.501407, 18.837979]]}}, {"cell": "Σ13(31-40) tilt boundary with one F", "site": "interstitial, 6 neighbours at 2.12–2.22 Å and the next at 3.38", "energy_from_the_grain_eV": 0.041, "k_mesh": [4, 3, 2], "energy_eV": -281289.71575231873, "stress_GPa": [[-3.4272, -0.0654, -0.1822], [-0.0654, -0.6548, 0.0555], [-0.1822, 0.0555, -1.2394]], "total_site_moment_bohr_magnetons": 0.0, "start_made_by": "relaxation in the learned potential PET-MAD", "start_angstrom": {"symbols": ["Ti", "Ti", "Ti", "Ti", "Ti", "Ti", "Ti", "Ti", "Ti", "Ti", "Ti", "Ti", "Ti", "Ti", "Ti", "Ti", "Ti", "Ti", "Ti", "Ti", "Ti", "Ti", "Ti", "Ti", "Ti", "Ti", "Ti", "Ti", "Ti", "Ti", "Ti", "Ti", "Ti", "Ti", "Ti", "Ti", "Ti", "Ti", "Ti", "Ti", "Ti", "Ti", "Ti", "Ti", "Ti", "Ti", "Ti", "Ti", "Ti", "Ti", "Ti", "Ti", "Ti", "Ti", "Ti", "Ti", "Ti", "Ti", "Ti", "Ti", "Ti", "Ti", "Ti", "Ti", "Ti", "Ti", "Ti", "Ti", "Ti", "Ti", "Ti", "Ti", "Ti", "Ti", "Ti", "Ti", "Ti", "Ti", "Ti", "Ti", "Ti", "Ti", "Ti", "Ti", "Ti", "Ti", "Ti", "Ti", "Ti", "Ti", "Ti", "Ti", "Ti", "Ti", "Ti", "Ti", "Ti", "Ti", "Ti", "Ti", "Ti", "Ti", "Ti", "Ti", "Ti", "Ti", "Ti", "Ti", "Ti", "Ti", "Ti", "Ti", "F"], "cell": [[9.2738, 0.0, 0.0], [0.0, 10.582654, 0.0], [2.086605, -4.938572, 19.524311]], "positions": [[8.271982, -0.032684, 15.199307], [10.493903, 6.108222, 14.917423], [7.621164, 2.865111, 15.91696], [10.356614, -1.55956, 15.545922], [7.996686, 5.681902, 16.449554], [10.245306, 1.191423, 16.443299], [7.957625, -2.054235, 17.21441], [10.101447, 4.081361, 16.918013], [7.906144, 0.760961, 18.024579], [10.291138, -3.681397, 17.67298], [7.826515, 3.66802, 18.59196], [10.218853, -0.880599, 18.407999], [7.949901, -4.093026, 19.313343], [10.209919, 2.052477, 19.098598], [1.175237, 3.664215, 0.471359], [3.439063, 9.798387, 0.261929], [1.166535, 6.587952, 1.163816], [3.553829, 2.045425, 0.999169], [1.105362, 9.392644, 1.89772], [3.479904, 4.943233, 1.568125], [1.292621, 1.633829, 2.673448], [3.437803, 7.753292, 2.364352], [1.144733, 4.514475, 3.13719], [3.39544, 0.033295, 3.119068], [1.046864, 7.258759, 4.024724], [3.786193, 2.848562, 3.705258], [0.898897, -0.413968, 4.64106], [3.130626, 5.713835, 4.414858], [9.25862, 2.676178, 14.206682], [3.214413, -2.697816, 14.46309], [8.822572, 5.34458, 13.460084], [1.924498, 0.808098, 13.749124], [9.531251, -2.413423, 12.819655], [2.099786, 3.762312, 13.076755], [9.158632, 0.3568, 12.150756], [2.16748, 6.485965, 12.121734], [9.217034, 3.390133, 11.31843], [2.37333, -1.223047, 11.794984], [9.143834, 6.102692, 10.523036], [2.128825, 1.674661, 11.030621], [9.260283, -1.643411, 10.130084], [2.263923, 4.462884, 10.144614], [9.135307, 1.250595, 9.36353], [2.157093, 7.362806, 9.423081], [9.235384, 4.050343, 8.52594], [2.24687, -0.386888, 9.019605], [9.022389, 6.945581, 7.758743], [2.227082, 2.392607, 8.15248], [9.218027, -0.788449, 7.42159], [2.287772, 5.305809, 7.375952], [9.267008, 1.94166, 6.435497], [1.87698, 8.132449, 6.73569], [9.454695, 4.893519, 5.821275], [2.5538, 0.397993, 6.117864], [8.179072, 8.401108, 5.096594], [2.157854, 3.081804, 5.425114], [3.670779, 0.003551, 15.102146], [5.8547, 6.125478, 14.917681], [2.945985, 2.8638, 15.827355], [5.713129, -1.558119, 15.559375], [3.356934, 5.687356, 16.451695], [5.609212, 1.193557, 16.428943], [3.314842, -2.031651, 17.205557], [5.452289, 4.075967, 16.889032], [3.273748, 0.767209, 17.991568], [5.64829, -3.68988, 17.677404], [3.198471, 3.652197, 18.566428], [5.588144, -0.884813, 18.40889], [3.309717, -4.088187, 19.305334], [5.575603, 2.047388, 19.093394], [5.81262, 3.653701, 0.484452], [8.085132, 9.79647, 0.26576], [5.801205, 6.5878, 1.179053], [8.19318, 2.049827, 0.998551], [5.739908, 9.396505, 1.900959], [8.115303, 4.947178, 1.567908], [5.931019, 1.632339, 2.680257], [8.075355, 7.752084, 2.366543], [5.783121, 4.511432, 3.143364], [8.03596, 0.033085, 3.115538], [5.682486, 7.257206, 4.029332], [8.423258, 2.850597, 3.704759], [5.536089, -0.417496, 4.63784], [7.76829, 5.715598, 4.416869], [4.595013, 2.623081, 14.118234], [7.840168, -2.675239, 14.454381], [4.189259, 5.30969, 13.447661], [6.564465, 0.763641, 13.770624], [4.887221, -2.398456, 12.824859], [6.716806, 3.818577, 13.147569], [4.502513, 0.437874, 12.136533], [6.812163, 6.481531, 12.128641], [4.539808, 3.345733, 11.382964], [7.021745, -1.256996, 11.76869], [4.500809, 6.113884, 10.545342], [6.705106, 1.674422, 10.913482], [4.612052, -1.628222, 10.123065], [6.885714, 4.489256, 10.133151], [4.475275, 1.264134, 9.352936], [6.785812, 7.368898, 9.426465], [4.602122, 4.037074, 8.520738], [6.880597, -0.377351, 9.010219], [4.392827, 6.9345, 7.768766], [6.868286, 2.371811, 8.148521], [4.570062, -0.800466, 7.415961], [6.924832, 5.305773, 7.370252], [4.628787, 1.934371, 6.430919], [6.511439, 8.131683, 6.733129], [4.813081, 4.890395, 5.824002], [7.197823, 0.396979, 6.104066], [3.540783, 8.398182, 5.097922], [6.795099, 3.081201, 5.427194], [7.920021, 2.14672, 12.616132]]}, "relaxed_by_dft_angstrom": {"symbols": ["Ti", "Ti", "Ti", "Ti", "Ti", "Ti", "Ti", "Ti", "Ti", "Ti", "Ti", "Ti", "Ti", "Ti", "Ti", "Ti", "Ti", "Ti", "Ti", "Ti", "Ti", "Ti", "Ti", "Ti", "Ti", "Ti", "Ti", "Ti", "Ti", "Ti", "Ti", "Ti", "Ti", "Ti", "Ti", "Ti", "Ti", "Ti", "Ti", "Ti", "Ti", "Ti", "Ti", "Ti", "Ti", "Ti", "Ti", "Ti", "Ti", "Ti", "Ti", "Ti", "Ti", "Ti", "Ti", "Ti", "Ti", "Ti", "Ti", "Ti", "Ti", "Ti", "Ti", "Ti", "Ti", "Ti", "Ti", "Ti", "Ti", "Ti", "Ti", "Ti", "Ti", "Ti", "Ti", "Ti", "Ti", "Ti", "Ti", "Ti", "Ti", "Ti", "Ti", "Ti", "Ti", "Ti", "Ti", "Ti", "Ti", "Ti", "Ti", "Ti", "Ti", "Ti", "Ti", "Ti", "Ti", "Ti", "Ti", "Ti", "Ti", "Ti", "Ti", "Ti", "Ti", "Ti", "Ti", "Ti", "Ti", "Ti", "Ti", "Ti", "F"], "cell": [[9.2738, 0.0, 0.0], [0.0, 10.582654, 0.0], [2.086605, -4.938572, 19.524311]], "positions": [[8.284315, -0.027763, 15.163747], [10.514153, 6.114394, 14.915632], [7.615318, 2.855855, 15.888606], [10.358662, -1.574658, 15.56414], [7.996651, 5.668747, 16.45515], [10.241215, 1.181227, 16.454677], [7.948462, -2.046449, 17.216404], [10.101464, 4.071503, 16.905997], [7.906222, 0.759837, 18.018379], [10.284848, -3.686233, 17.678702], [7.836411, 3.661053, 18.584855], [10.221407, -0.886055, 18.412482], [7.949841, -4.091582, 19.314149], [10.218, 2.045105, 19.103158], [1.175898, 3.663367, 0.47497], [3.439449, 9.794584, 0.262691], [1.171212, 6.587308, 1.16381], [3.55622, 2.046239, 0.996533], [1.103991, 9.393731, 1.899545], [3.482511, 4.942199, 1.566155], [1.291708, 1.635169, 2.670869], [3.437407, 7.753324, 2.368298], [1.14468, 4.516966, 3.137078], [3.39466, 0.035726, 3.118104], [1.044038, 7.259255, 4.031433], [3.779984, 2.852523, 3.701298], [0.901176, -0.41314, 4.641862], [3.128605, 5.717224, 4.412827], [9.30524, 2.626026, 14.182437], [3.21562, -2.693049, 14.457556], [8.836169, 5.319452, 13.489817], [1.926511, 0.763964, 13.76594], [9.528934, -2.42182, 12.82803], [2.104363, 3.770839, 13.090685], [9.166153, 0.369364, 12.142053], [2.163195, 6.484394, 12.122717], [9.181623, 3.402061, 11.344544], [2.373438, -1.241496, 11.772764], [9.128745, 6.100839, 10.530194], [2.122992, 1.685701, 11.030162], [9.248493, -1.649338, 10.120921], [2.250129, 4.468079, 10.133616], [9.178975, 1.262625, 9.351099], [2.144737, 7.365193, 9.424916], [9.233137, 4.057812, 8.527239], [2.251807, -0.387669, 9.017795], [9.02491, 6.948822, 7.765301], [2.240335, 2.404994, 8.133257], [9.211445, -0.781524, 7.421723], [2.287318, 5.311845, 7.376875], [9.272622, 1.95074, 6.427778], [1.881059, 8.136607, 6.740605], [9.452798, 4.896121, 5.82584], [2.553586, 0.400582, 6.121637], [8.181362, 8.40233, 5.103506], [2.157487, 3.080204, 5.416278], [3.676974, -0.005496, 15.106703], [5.843195, 6.126796, 14.93242], [2.948605, 2.852331, 15.839041], [5.714688, -1.552518, 15.547857], [3.35249, 5.678919, 16.455527], [5.626934, 1.187345, 16.425847], [3.317721, -2.042205, 17.203401], [5.457033, 4.070495, 16.894509], [3.276629, 0.761491, 17.988653], [5.647377, -3.692501, 17.672185], [3.198697, 3.653847, 18.566161], [5.584497, -0.883866, 18.406885], [3.311108, -4.087035, 19.306492], [5.577161, 2.048807, 19.092474], [5.812845, 3.655849, 0.485034], [8.084304, 9.794297, 0.265918], [5.804245, 6.590964, 1.175324], [8.195679, 2.047233, 1.003361], [5.739724, 9.39638, 1.903327], [8.117568, 4.945206, 1.571636], [5.929869, 1.635342, 2.679493], [8.07655, 7.752155, 2.369936], [5.781694, 4.517073, 3.143581], [8.034195, 0.033837, 3.11867], [5.681309, 7.261271, 4.036557], [8.416928, 2.854361, 3.705757], [5.53484, -0.412479, 4.641454], [7.765495, 5.715643, 4.420005], [4.594189, 2.632499, 14.136647], [7.856263, -2.702479, 14.481876], [4.189005, 5.32257, 13.444148], [6.548516, 0.811079, 13.728996], [4.877982, -2.405785, 12.821132], [6.716142, 3.823445, 13.169351], [4.493422, 0.417927, 12.12767], [6.803091, 6.480569, 12.139398], [4.528881, 3.363079, 11.388628], [7.01182, -1.263132, 11.799872], [4.485104, 6.122822, 10.538964], [6.705096, 1.666769, 10.90764], [4.606546, -1.633123, 10.109225], [6.844557, 4.496773, 10.132022], [4.476023, 1.276748, 9.340898], [6.781851, 7.371829, 9.436978], [4.602764, 4.047561, 8.502454], [6.884613, -0.371461, 9.020048], [4.392021, 6.944154, 7.772298], [6.876579, 2.374751, 8.145418], [4.572508, -0.783, 7.418183], [6.923373, 5.316859, 7.368619], [4.634068, 1.945632, 6.425969], [6.516871, 8.143651, 6.748277], [4.808134, 4.9007, 5.82307], [7.196868, 0.401911, 6.106241], [3.541346, 8.402591, 5.099004], [6.792643, 3.084287, 5.427887], [7.938252, 2.106395, 12.571475]]}}, {"cell": "Σ13(31-40) tilt boundary with one F", "site": "in place of one Ti, 1.3 Å from site 1, 5 neighbours at 2.06–2.39 Å and the next at 3.43", "energy_from_the_grain_eV": 0.421, "k_mesh": [4, 3, 2], "energy_eV": -278784.9512349545, "stress_GPa": [[-2.5133, -0.1192, -0.6587], [-0.1192, -0.3917, -0.1206], [-0.6587, -0.1206, -0.135]], "total_site_moment_bohr_magnetons": 0.0, "start_made_by": "relaxation in the learned potential PET-MAD", "start_angstrom": {"symbols": ["Ti", "Ti", "Ti", "Ti", "Ti", "Ti", "Ti", "Ti", "Ti", "Ti", "Ti", "Ti", "Ti", "Ti", "Ti", "Ti", "Ti", "Ti", "Ti", "Ti", "Ti", "Ti", "Ti", "Ti", "Ti", "Ti", "Ti", "Ti", "Ti", "Ti", "Ti", "Ti", "Ti", "Ti", "Ti", "Ti", "Ti", "Ti", "Ti", "Ti", "Ti", "Ti", "Ti", "Ti", "Ti", "Ti", "Ti", "Ti", "Ti", "Ti", "Ti", "Ti", "Ti", "Ti", "Ti", "Ti", "Ti", "Ti", "Ti", "Ti", "Ti", "Ti", "Ti", "Ti", "Ti", "Ti", "Ti", "Ti", "Ti", "Ti", "Ti", "Ti", "Ti", "Ti", "Ti", "Ti", "Ti", "Ti", "Ti", "Ti", "Ti", "Ti", "Ti", "Ti", "Ti", "Ti", "Ti", "Ti", "F", "Ti", "Ti", "Ti", "Ti", "Ti", "Ti", "Ti", "Ti", "Ti", "Ti", "Ti", "Ti", "Ti", "Ti", "Ti", "Ti", "Ti", "Ti", "Ti", "Ti", "Ti", "Ti", "Ti"], "cell": [[9.2738, 0.0, 0.0], [0.0, 10.582654, 0.0], [2.086605, -4.938572, 19.524311]], "positions": [[8.345783, -0.08959, 15.073561], [10.657423, 6.150722, 14.900086], [7.664099, 2.868758, 15.88336], [10.629293, -1.608367, 15.242856], [8.075724, 5.605541, 16.451911], [10.323473, 1.102189, 16.371269], [8.08913, -1.980514, 17.198888], [10.16934, 4.05846, 16.892679], [7.965172, 0.750395, 17.991412], [10.353731, -3.715624, 17.624806], [7.879483, 3.656605, 18.591081], [10.34404, -0.917236, 18.315962], [8.00043, -4.092645, 19.329523], [10.249954, 2.021785, 19.06079], [1.213042, 3.638838, 0.425363], [3.478592, 9.808999, 0.27071], [1.181576, 6.587899, 1.163217], [3.584415, 2.040599, 1.015251], [1.12125, 9.413879, 1.889534], [3.49749, 4.932684, 1.55358], [1.28588, 1.620718, 2.662696], [3.437392, 7.738673, 2.374914], [1.142008, 4.499509, 3.120995], [3.388181, 0.027837, 3.14706], [1.019066, 7.251571, 4.021895], [3.777265, 2.845289, 3.717035], [0.872428, -0.429957, 4.652058], [3.099605, 5.70678, 4.431041], [9.278529, 2.625333, 14.150526], [3.821622, -2.566358, 13.918045], [8.879066, 5.298605, 13.446314], [1.974599, 0.823856, 13.678923], [9.380948, -2.419417, 12.719978], [2.172577, 3.72474, 13.129988], [9.02196, 0.355823, 12.182608], [2.070154, 6.422901, 12.169892], [9.122307, 3.276359, 11.427678], [2.165316, -1.145659, 11.628263], [9.03587, 6.04263, 10.593694], [2.121363, 1.662787, 11.007246], [9.052955, -1.610593, 10.207564], [2.184559, 4.439332, 10.159851], [9.121819, 1.233114, 9.376234], [2.026835, 7.375586, 9.492918], [9.170282, 4.001802, 8.552687], [2.208831, -0.461382, 8.975432], [8.969125, 6.906027, 7.799065], [2.222042, 2.368373, 8.150889], [9.115486, -0.832134, 7.472206], [2.245922, 5.27322, 7.425292], [9.245213, 1.919382, 6.466243], [1.811604, 8.099442, 6.73773], [9.434696, 4.883502, 5.83351], [2.525672, 0.389891, 6.120357], [8.149263, 8.38028, 5.125133], [2.131622, 3.069756, 5.425396], [3.706487, 0.055909, 15.200011], [5.92197, 6.115025, 14.954015], [3.013543, 2.87708, 15.882933], [5.893612, -1.497979, 15.555519], [3.457433, 5.729576, 16.391784], [5.66078, 1.22414, 16.474627], [3.440654, -2.112617, 16.975925], [5.515934, 4.104767, 16.94652], [3.326831, 0.778167, 17.991639], [5.760497, -3.659784, 17.660992], [3.234234, 3.679712, 18.583999], [5.630329, -0.911, 18.374925], [3.36989, -4.059879, 19.219484], [5.614428, 2.0504, 19.115722], [5.862981, 3.659009, 0.442289], [8.114717, 9.791621, 0.270093], [5.828409, 6.582687, 1.174361], [8.226612, 2.039289, 0.985121], [5.749793, 9.388284, 1.910524], [8.142904, 4.930173, 1.531214], [5.932615, 1.63024, 2.675646], [8.080984, 7.737843, 2.361123], [5.786654, 4.503788, 3.133431], [8.023833, 0.013856, 3.129742], [5.661706, 7.254417, 4.040776], [8.416944, 2.840836, 3.718394], [5.519826, -0.41739, 4.659187], [7.736488, 5.697959, 4.431979], [4.675999, 2.734181, 14.233608], [8.074328, -2.843463, 14.651552], [4.222486, 5.308647, 13.413054], [6.635586, 1.029248, 13.760002], [4.359526, -1.401931, 12.116843], [6.777349, 3.852851, 13.129668], [4.414079, 0.628817, 12.231407], [6.667009, 6.571842, 12.235577], [4.49363, 3.318022, 11.407837], [6.696017, -1.266612, 12.291626], [4.386382, 6.069112, 10.519695], [6.768161, 1.595965, 11.055639], [4.521416, -1.780589, 10.091016], [6.825504, 4.454874, 10.232733], [4.458105, 1.207678, 9.456078], [6.70733, 7.286526, 9.490704], [4.568677, 4.015571, 8.55884], [6.805466, -0.432507, 9.168124], [4.309774, 6.955822, 7.806166], [6.829482, 2.298488, 8.214301], [4.589404, -0.75238, 7.430971], [6.878102, 5.270418, 7.408098], [4.604411, 1.943685, 6.446963], [6.471674, 8.115391, 6.791051], [4.780727, 4.891492, 5.840804], [7.162509, 0.381376, 6.142174], [3.508666, 8.395625, 5.111981], [6.780238, 3.079226, 5.46144]]}, "relaxed_by_dft_angstrom": {"symbols": ["Ti", "Ti", "Ti", "Ti", "Ti", "Ti", "Ti", "Ti", "Ti", "Ti", "Ti", "Ti", "Ti", "Ti", "Ti", "Ti", "Ti", "Ti", "Ti", "Ti", "Ti", "Ti", "Ti", "Ti", "Ti", "Ti", "Ti", "Ti", "Ti", "Ti", "Ti", "Ti", "Ti", "Ti", "Ti", "Ti", "Ti", "Ti", "Ti", "Ti", "Ti", "Ti", "Ti", "Ti", "Ti", "Ti", "Ti", "Ti", "Ti", "Ti", "Ti", "Ti", "Ti", "Ti", "Ti", "Ti", "Ti", "Ti", "Ti", "Ti", "Ti", "Ti", "Ti", "Ti", "Ti", "Ti", "Ti", "Ti", "Ti", "Ti", "Ti", "Ti", "Ti", "Ti", "Ti", "Ti", "Ti", "Ti", "Ti", "Ti", "Ti", "Ti", "Ti", "Ti", "Ti", "Ti", "Ti", "Ti", "F", "Ti", "Ti", "Ti", "Ti", "Ti", "Ti", "Ti", "Ti", "Ti", "Ti", "Ti", "Ti", "Ti", "Ti", "Ti", "Ti", "Ti", "Ti", "Ti", "Ti", "Ti", "Ti", "Ti"], "cell": [[9.2738, 0.0, 0.0], [0.0, 10.582654, 0.0], [2.086605, -4.938572, 19.524311]], "positions": [[8.368024, -0.0754, 15.1021], [10.625532, 6.113069, 14.903691], [7.672839, 2.866434, 15.89585], [10.624559, -1.683384, 15.228086], [8.071442, 5.625894, 16.45099], [10.329574, 1.09723, 16.381133], [8.07955, -1.980952, 17.196842], [10.170306, 4.052963, 16.907762], [7.971013, 0.74798, 18.00802], [10.350501, -3.716626, 17.62248], [7.87995, 3.660945, 18.585094], [10.339265, -0.889643, 18.326122], [8.00682, -4.091485, 19.316902], [10.264167, 2.040291, 19.064252], [1.224685, 3.637145, 0.433076], [3.491596, 9.81398, 0.287639], [1.201206, 6.593716, 1.163745], [3.604066, 2.052239, 1.006674], [1.137701, 9.402569, 1.897802], [3.515448, 4.93523, 1.557607], [1.306785, 1.619458, 2.642218], [3.460312, 7.741957, 2.381191], [1.160976, 4.502141, 3.121491], [3.406272, 0.030368, 3.154171], [1.035075, 7.256001, 4.021955], [3.791882, 2.84396, 3.715553], [0.889107, -0.418312, 4.658846], [3.101453, 5.701896, 4.437083], [9.255722, 2.628514, 14.168415], [3.832003, -2.557189, 13.885779], [8.853129, 5.306864, 13.442388], [1.974841, 0.843865, 13.690594], [9.39022, -2.422612, 12.710004], [2.127465, 3.726927, 13.107455], [9.007491, 0.34617, 12.180774], [2.069598, 6.431673, 12.190309], [9.08924, 3.260116, 11.437118], [2.215475, -1.162577, 11.670789], [9.038779, 6.044497, 10.593383], [2.100542, 1.650692, 11.0158], [9.048804, -1.615936, 10.193808], [2.16504, 4.414826, 10.175585], [9.102476, 1.23936, 9.375298], [2.024918, 7.360578, 9.49321], [9.147694, 4.008554, 8.557711], [2.181146, -0.443043, 8.986201], [8.970365, 6.915887, 7.796895], [2.209298, 2.370958, 8.159046], [9.12143, -0.821317, 7.462247], [2.231191, 5.267676, 7.423715], [9.241495, 1.940809, 6.472007], [1.825553, 8.100194, 6.747826], [9.436334, 4.887097, 5.824252], [2.522219, 0.383164, 6.127221], [8.159745, 8.387259, 5.120837], [2.13586, 3.064082, 5.426084], [3.70407, 0.056599, 15.225211], [5.94447, 6.125124, 14.942495], [2.99183, 2.878837, 15.861174], [5.874193, -1.457615, 15.5491], [3.45325, 5.751642, 16.340064], [5.658411, 1.248416, 16.488626], [3.423871, -2.101229, 17.008974], [5.507151, 4.116233, 16.913955], [3.338341, 0.78898, 18.003104], [5.761875, -3.650418, 17.644503], [3.256741, 3.684329, 18.572476], [5.617064, -0.882891, 18.385498], [3.374811, -4.071875, 19.22957], [5.627554, 2.057601, 19.12158], [5.874523, 3.661462, 0.443186], [8.125222, 9.784666, 0.269683], [5.849714, 6.586076, 1.180861], [8.238811, 2.04318, 0.983059], [5.769068, 9.391687, 1.919035], [8.165157, 4.926843, 1.532733], [5.953116, 1.632175, 2.67404], [8.096048, 7.739724, 2.366416], [5.807693, 4.504824, 3.13382], [8.045613, 0.018964, 3.128124], [5.676193, 7.250573, 4.057385], [8.437187, 2.841395, 3.717315], [5.535345, -0.416409, 4.665509], [7.745586, 5.701383, 4.42974], [4.642758, 2.718349, 14.242334], [8.01182, -2.799435, 14.601599], [4.179894, 5.298526, 13.433815], [6.632992, 1.009278, 13.777697], [4.379119, -1.470824, 12.108726], [6.751863, 3.82793, 13.134089], [4.409808, 0.578953, 12.254983], [6.647461, 6.547246, 12.227508], [4.465806, 3.307597, 11.410721], [6.760423, -1.257236, 12.191381], [4.369088, 6.063454, 10.545579], [6.756168, 1.616961, 11.045449], [4.51216, -1.784921, 10.066388], [6.812936, 4.44634, 10.228943], [4.438023, 1.211269, 9.443353], [6.71227, 7.284096, 9.509289], [4.546729, 4.016759, 8.553652], [6.783324, -0.411849, 9.12219], [4.314185, 6.923421, 7.800947], [6.816391, 2.326658, 8.208238], [4.548231, -0.772712, 7.428156], [6.877794, 5.279725, 7.400219], [4.60239, 1.931294, 6.451164], [6.477776, 8.124777, 6.806248], [4.775172, 4.876276, 5.841284], [7.1754, 0.386236, 6.141046], [3.518552, 8.38584, 5.116825], [6.77901, 3.073464, 5.454935]]}}, {"cell": "clean (10-11) twin boundary", "k_mesh": [4, 6, 1], "energy_eV": -210366.14538684112, "stress_GPa": [[1.9174, 0.0083, -0.1148], [0.0083, -0.379, 0.297], [-0.1148, 0.297, -0.4918]], "total_site_moment_bohr_magnetons": 0.0, "start_made_by": "relaxation in the learned potential PET-MAD", "start_angstrom": {"symbols": ["Ti", "Ti", "Ti", "Ti", "Ti", "Ti", "Ti", "Ti", "Ti", "Ti", "Ti", "Ti", "Ti", "Ti", "Ti", "Ti", "Ti", "Ti", "Ti", "Ti", "Ti", "Ti", "Ti", "Ti", "Ti", "Ti", "Ti", "Ti", "Ti", "Ti", "Ti", "Ti", "Ti", "Ti", "Ti", "Ti", "Ti", "Ti", "Ti", "Ti", "Ti", "Ti", "Ti", "Ti", "Ti", "Ti", "Ti", "Ti", "Ti", "Ti", "Ti", "Ti", "Ti", "Ti", "Ti", "Ti", "Ti", "Ti", "Ti", "Ti", "Ti", "Ti", "Ti", "Ti", "Ti", "Ti", "Ti", "Ti", "Ti", "Ti", "Ti", "Ti", "Ti", "Ti", "Ti", "Ti", "Ti", "Ti", "Ti", "Ti", "Ti", "Ti", "Ti", "Ti"], "cell": [[8.8053, -0.0, 0.0], [-1.46755, 5.287906, 0.0], [-0.073378, 0.969449, 31.313173]], "positions": [[3.486124, 5.436102, 23.640529], [3.490704, 1.723911, 25.576501], [2.013436, 4.234139, 25.853377], [0.542851, 2.951038, 27.968863], [3.483304, 5.728514, 27.950425], [2.016021, 4.259084, 30.094539], [0.551189, 1.717879, 30.318815], [3.560421, 4.540173, 1.024664], [2.095589, 1.998968, 1.24894], [0.628306, 0.529538, 3.393053], [3.568759, 3.307015, 3.374616], [2.098174, 2.023913, 5.490102], [3.556006, 4.534141, 5.766978], [0.625486, 0.82195, 7.702949], [2.029194, 2.969499, 23.308551], [0.556047, 1.35005, 21.420337], [3.504996, 4.187497, 21.060325], [2.030999, 2.549173, 19.199311], [2.048123, 5.394744, 18.825165], [3.50841, 3.748591, 16.974285], [2.059592, 1.309107, 16.595718], [2.052018, 4.948945, 14.74776], [0.6032, 2.509461, 14.369194], [2.063487, 0.863308, 12.518314], [2.080611, 3.708879, 12.144168], [0.606614, 2.070555, 10.283154], [3.555563, 4.908002, 9.923141], [2.082416, 3.288553, 8.034928], [6.421224, 5.436102, 23.640529], [6.425804, 1.723911, 25.576501], [4.948536, 4.234139, 25.853377], [3.477951, 2.951038, 27.968863], [6.418404, 5.728514, 27.950425], [4.951121, 4.259084, 30.094539], [3.486289, 1.717879, 30.318815], [6.495521, 4.540173, 1.024664], [5.030689, 1.998968, 1.24894], [3.563406, 0.529538, 3.393053], [6.503859, 3.307015, 3.374616], [5.033274, 2.023913, 5.490102], [6.491106, 4.534141, 5.766978], [3.560586, 0.82195, 7.702949], [4.964294, 2.969499, 23.308551], [3.491147, 1.35005, 21.420337], [6.440096, 4.187497, 21.060325], [4.966099, 2.549173, 19.199311], [4.983223, 5.394744, 18.825165], [6.44351, 3.748591, 16.974285], [4.994692, 1.309107, 16.595718], [4.987118, 4.948945, 14.74776], [3.5383, 2.509461, 14.369194], [4.998587, 0.863308, 12.518314], [5.015711, 3.708879, 12.144168], [3.541714, 2.070555, 10.283154], [6.490663, 4.908002, 9.923141], [5.017516, 3.288553, 8.034928], [0.551024, 5.436102, 23.640529], [0.555604, 1.723911, 25.576501], [-0.921664, 4.234139, 25.853377], [6.413051, 2.951038, 27.968863], [0.548204, 5.728514, 27.950425], [-0.919079, 4.259084, 30.094539], [6.421389, 1.717879, 30.318815], [0.625321, 4.540173, 1.024664], [7.965789, 1.998968, 1.24894], [6.498506, 0.529538, 3.393053], [0.633659, 3.307015, 3.374616], [7.968374, 2.023913, 5.490102], [0.620906, 4.534141, 5.766978], [6.495686, 0.82195, 7.702949], [7.899394, 2.969499, 23.308551], [6.426247, 1.35005, 21.420337], [0.569896, 4.187497, 21.060325], [7.901199, 2.549173, 19.199311], [-0.886977, 5.394744, 18.825165], [0.57331, 3.748591, 16.974285], [7.929792, 1.309107, 16.595718], [-0.883082, 4.948945, 14.74776], [6.4734, 2.509461, 14.369194], [7.933687, 0.863308, 12.518314], [-0.854489, 3.708879, 12.144168], [6.476814, 2.070555, 10.283154], [0.620463, 4.908002, 9.923141], [-0.852684, 3.288553, 8.034928]]}, "relaxed_by_dft_angstrom": {"symbols": ["Ti", "Ti", "Ti", "Ti", "Ti", "Ti", "Ti", "Ti", "Ti", "Ti", "Ti", "Ti", "Ti", "Ti", "Ti", "Ti", "Ti", "Ti", "Ti", "Ti", "Ti", "Ti", "Ti", "Ti", "Ti", "Ti", "Ti", "Ti", "Ti", "Ti", "Ti", "Ti", "Ti", "Ti", "Ti", "Ti", "Ti", "Ti", "Ti", "Ti", "Ti", "Ti", "Ti", "Ti", "Ti", "Ti", "Ti", "Ti", "Ti", "Ti", "Ti", "Ti", "Ti", "Ti", "Ti", "Ti", "Ti", "Ti", "Ti", "Ti", "Ti", "Ti", "Ti", "Ti", "Ti", "Ti", "Ti", "Ti", "Ti", "Ti", "Ti", "Ti", "Ti", "Ti", "Ti", "Ti", "Ti", "Ti", "Ti", "Ti", "Ti", "Ti", "Ti", "Ti"], "cell": [[8.8053, 0.0, 0.0], [-1.46755, 5.287906, 0.0], [-0.073378, 0.969449, 31.313173]], "positions": [[3.495286, 5.414456, 23.63594], [3.494652, 1.707471, 25.536297], [2.023453, 4.215751, 25.852533], [0.554068, 2.956346, 27.962268], [3.489871, 5.748814, 27.931642], [2.02027, 4.261156, 30.074581], [0.552258, 1.728696, 30.354635], [3.559352, 4.529356, 0.988843], [2.09134, 1.996896, 1.268897], [0.621739, 0.509238, 3.411836], [3.557542, 3.301706, 3.381211], [2.088157, 2.042301, 5.490946], [3.552058, 4.550581, 5.807181], [0.616324, 0.843596, 7.707539], [2.031868, 2.946477, 23.2965], [0.565775, 1.336462, 21.414758], [3.506016, 4.17412, 21.056302], [2.039961, 2.541914, 19.194436], [2.046486, 5.387071, 18.822816], [3.515363, 3.746804, 16.9704], [2.055124, 1.305577, 16.597514], [2.056486, 4.952475, 14.745965], [0.596247, 2.511248, 14.373079], [2.065124, 0.870981, 12.520663], [2.071649, 3.716138, 12.149042], [0.605594, 2.083932, 10.287177], [3.545835, 4.92159, 9.92872], [2.079742, 3.311575, 8.046978], [6.430386, 5.414456, 23.63594], [6.429752, 1.707471, 25.536297], [4.958553, 4.215751, 25.852533], [3.489168, 2.956346, 27.962268], [6.424971, 5.748814, 27.931642], [4.95537, 4.261156, 30.074581], [3.487358, 1.728696, 30.354635], [6.494452, 4.529356, 0.988843], [5.02644, 1.996896, 1.268897], [3.556839, 0.509238, 3.411836], [6.492642, 3.301706, 3.381211], [5.023257, 2.042301, 5.490946], [6.487158, 4.550581, 5.807181], [3.551424, 0.843596, 7.707539], [4.966968, 2.946477, 23.2965], [3.500875, 1.336462, 21.414758], [6.441116, 4.17412, 21.056302], [4.975061, 2.541914, 19.194436], [4.981586, 5.387071, 18.822816], [6.450463, 3.746804, 16.9704], [4.990224, 1.305577, 16.597514], [4.991586, 4.952475, 14.745965], [3.531347, 2.511248, 14.373079], [5.000224, 0.870981, 12.520663], [5.006749, 3.716138, 12.149042], [3.540694, 2.083932, 10.287177], [6.480935, 4.92159, 9.92872], [5.014842, 3.311575, 8.046978], [0.560186, 5.414456, 23.63594], [0.559552, 1.707471, 25.536297], [-0.911647, 4.215751, 25.852533], [6.424268, 2.956346, 27.962268], [0.554771, 5.748814, 27.931642], [-0.91483, 4.261156, 30.074581], [6.422458, 1.728696, 30.354635], [0.624252, 4.529356, 0.988843], [7.96154, 1.996896, 1.268897], [6.491939, 0.509238, 3.411836], [0.622442, 3.301706, 3.381211], [7.958357, 2.042301, 5.490946], [0.616958, 4.550581, 5.807181], [6.486524, 0.843596, 7.707539], [7.902068, 2.946477, 23.2965], [6.435975, 1.336462, 21.414758], [0.570916, 4.17412, 21.056302], [7.910161, 2.541914, 19.194436], [-0.888614, 5.387071, 18.822816], [0.580263, 3.746804, 16.9704], [7.925324, 1.305577, 16.597514], [-0.878614, 4.952475, 14.745965], [6.466447, 2.511248, 14.373079], [7.935324, 0.870981, 12.520663], [-0.863451, 3.716138, 12.149042], [6.475794, 2.083932, 10.287177], [0.610735, 4.92159, 9.92872], [-0.855358, 3.311575, 8.046978]]}}, {"cell": "(10-11) twin boundary with one F", "site": "interstitial, with like sites only 2.94 Å apart, 6 neighbours at 2.15–2.17 Å and the next at 3.50", "energy_from_the_grain_eV": -0.103, "k_mesh": [4, 6, 1], "energy_eV": -211177.09122062693, "stress_GPa": [[1.5835, -0.0141, -0.0852], [-0.0141, -0.9523, 0.2114], [-0.0852, 0.2114, -0.9727]], "total_site_moment_bohr_magnetons": 0.0, "start_made_by": "relaxation in the learned potential PET-MAD", "start_angstrom": {"symbols": ["Ti", "Ti", "Ti", "Ti", "Ti", "Ti", "Ti", "Ti", "Ti", "Ti", "Ti", "Ti", "Ti", "Ti", "Ti", "Ti", "Ti", "Ti", "Ti", "Ti", "Ti", "Ti", "Ti", "Ti", "Ti", "Ti", "Ti", "Ti", "Ti", "Ti", "Ti", "Ti", "Ti", "Ti", "Ti", "Ti", "Ti", "Ti", "Ti", "Ti", "Ti", "Ti", "Ti", "Ti", "Ti", "Ti", "Ti", "Ti", "Ti", "Ti", "Ti", "Ti", "Ti", "Ti", "Ti", "Ti", "Ti", "Ti", "Ti", "Ti", "Ti", "Ti", "Ti", "Ti", "Ti", "Ti", "Ti", "Ti", "Ti", "Ti", "Ti", "Ti", "Ti", "Ti", "Ti", "Ti", "Ti", "Ti", "Ti", "Ti", "Ti", "Ti", "Ti", "Ti", "F"], "cell": [[8.8053, 0.0, 0.0], [-1.46755, 5.287906, 0.0], [-0.073378, 0.969449, 31.313173]], "positions": [[3.496588, 5.415704, 23.637726], [3.495689, 1.704516, 25.531046], [2.025118, 4.212956, 25.84814], [0.553954, 2.948634, 27.947924], [3.495935, 5.7412, 27.9192], [2.027014, 4.251596, 30.051639], [0.560327, 1.719787, 30.338327], [3.581376, 4.51258, 0.971836], [2.095159, 1.99133, 1.247862], [0.624471, 0.488178, 3.414032], [3.565083, 3.274116, 3.376948], [2.100541, 2.026081, 5.482548], [3.541583, 4.542191, 5.824889], [0.637474, 0.842676, 7.723954], [2.032605, 2.94859, 23.296421], [0.565597, 1.341679, 21.422392], [3.504772, 4.180561, 21.061794], [2.038887, 2.549917, 19.208738], [2.044066, 5.397711, 18.833874], [3.513308, 3.759348, 16.992313], [2.049614, 1.319465, 16.615757], [2.051535, 4.968839, 14.779363], [0.588775, 2.526278, 14.399963], [2.056973, 0.889229, 12.564393], [2.064818, 3.735384, 12.195989], [0.595825, 2.122515, 10.31379], [3.542719, 4.955322, 9.9527], [2.071651, 3.328283, 8.080913], [6.430907, 5.416075, 23.636503], [6.432691, 1.703943, 25.530772], [4.961584, 4.212383, 25.847811], [3.489706, 2.947156, 27.952542], [6.431089, 5.741133, 27.922981], [4.956625, 4.249489, 30.05812], [3.494131, 1.719683, 30.348958], [6.496011, 4.515138, 0.949597], [5.043006, 1.978762, 1.258194], [3.560602, 0.485617, 3.370199], [6.490245, 3.305916, 3.340307], [4.959489, 1.958232, 5.395422], [6.489348, 4.64912, 5.786305], [3.532889, 0.839146, 7.740104], [4.967869, 2.948482, 23.295897], [3.501029, 1.341337, 21.422143], [6.44017, 4.180732, 21.062578], [4.9742, 2.550535, 19.207787], [4.979282, 5.397345, 18.834958], [6.446598, 3.757485, 16.986617], [4.987446, 1.320369, 16.615202], [4.986843, 4.966874, 14.767185], [3.527951, 2.53103, 14.399895], [4.98942, 0.890011, 12.552008], [4.999777, 3.737164, 12.168685], [3.525238, 2.12109, 10.31225], [6.469649, 4.910777, 9.932581], [4.948155, 3.337084, 8.145127], [0.56152, 5.415557, 23.636288], [0.561104, 1.704995, 25.5295], [-0.909619, 4.213755, 25.847491], [6.424297, 2.947653, 27.948412], [0.560553, 5.742312, 27.921582], [-0.908017, 4.249316, 30.054633], [6.425224, 1.719687, 30.338424], [0.619461, 4.513766, 0.961362], [7.963579, 1.98229, 1.252954], [6.516914, 0.517509, 3.451386], [0.633127, 3.278045, 3.368233], [8.038664, 2.02544, 5.415348], [0.645736, 4.562524, 5.794096], [6.500153, 0.733908, 7.717245], [7.9021, 2.949082, 23.295769], [6.435629, 1.34119, 21.422014], [0.569919, 4.181225, 21.060883], [7.907684, 2.54985, 19.207632], [-0.892413, 5.397508, 18.834611], [0.576172, 3.757704, 16.99267], [7.919833, 1.318578, 16.615197], [-0.88431, 4.964169, 14.770958], [6.46122, 2.527235, 14.388452], [7.935382, 0.881299, 12.544155], [-0.867322, 3.725838, 12.172031], [6.478015, 2.085687, 10.330619], [0.618671, 4.950923, 9.984789], [-0.78967, 3.397317, 8.151679], [6.490813, 2.677808, 6.770128]]}, "relaxed_by_dft_angstrom": {"symbols": ["Ti", "Ti", "Ti", "Ti", "Ti", "Ti", "Ti", "Ti", "Ti", "Ti", "Ti", "Ti", "Ti", "Ti", "Ti", "Ti", "Ti", "Ti", "Ti", "Ti", "Ti", "Ti", "Ti", "Ti", "Ti", "Ti", "Ti", "Ti", "Ti", "Ti", "Ti", "Ti", "Ti", "Ti", "Ti", "Ti", "Ti", "Ti", "Ti", "Ti", "Ti", "Ti", "Ti", "Ti", "Ti", "Ti", "Ti", "Ti", "Ti", "Ti", "Ti", "Ti", "Ti", "Ti", "Ti", "Ti", "Ti", "Ti", "Ti", "Ti", "Ti", "Ti", "Ti", "Ti", "Ti", "Ti", "Ti", "Ti", "Ti", "Ti", "Ti", "Ti", "Ti", "Ti", "Ti", "Ti", "Ti", "Ti", "Ti", "Ti", "Ti", "Ti", "Ti", "Ti", "F"], "cell": [[8.8053, 0.0, 0.0], [-1.46755, 5.287906, 0.0], [-0.073378, 0.969449, 31.313173]], "positions": [[3.500637, 5.407534, 23.640213], [3.500046, 1.699846, 25.533358], [2.029334, 4.206171, 25.852542], [0.559595, 2.945754, 27.951686], [3.497768, 5.734633, 27.919452], [2.028803, 4.25008, 30.055898], [0.561475, 1.723193, 30.340204], [3.576028, 4.507658, 0.973928], [2.096245, 1.98661, 1.244135], [0.631386, 0.508921, 3.38521], [3.566623, 3.279719, 3.371277], [2.103509, 2.04424, 5.471133], [3.525409, 4.571679, 5.819918], [0.636455, 0.833267, 7.704424], [2.036198, 2.941378, 23.299607], [0.569693, 1.33389, 21.424603], [3.507962, 4.172876, 21.064427], [2.041534, 2.54468, 19.208916], [2.046953, 5.39271, 18.838567], [3.513569, 3.756144, 16.992596], [2.051374, 1.317772, 16.617209], [2.053692, 4.969614, 14.77234], [0.587239, 2.532758, 14.405511], [2.059491, 0.898722, 12.559773], [2.058594, 3.739167, 12.18327], [0.591684, 2.117552, 10.310061], [3.532476, 4.952758, 9.960021], [2.062891, 3.330236, 8.09521], [6.435282, 5.408133, 23.639441], [6.435504, 1.699868, 25.531923], [4.965311, 4.206524, 25.850109], [3.497908, 2.942222, 27.956268], [6.430478, 5.736505, 27.922734], [4.961901, 4.245717, 30.062859], [3.494144, 1.717861, 30.349822], [6.497015, 4.525309, 0.963609], [5.04763, 1.977424, 1.252288], [3.550863, 0.497922, 3.356302], [6.498618, 3.284979, 3.323493], [4.966437, 1.973377, 5.411988], [6.484796, 4.625113, 5.776567], [3.525143, 0.825211, 7.734312], [4.971009, 2.940919, 23.29878], [3.504339, 1.333518, 21.424699], [6.443432, 4.173183, 21.065151], [4.978177, 2.545404, 19.2097], [4.982022, 5.390999, 18.83621], [6.450013, 3.756326, 16.986563], [4.986708, 1.317563, 16.619626], [4.990347, 4.971031, 14.773251], [3.529043, 2.532178, 14.401986], [4.984431, 0.892569, 12.550051], [4.996488, 3.739385, 12.183534], [3.524787, 2.126121, 10.317239], [6.459016, 4.910493, 9.961054], [4.950428, 3.340618, 8.13393], [0.565876, 5.407885, 23.639744], [0.564277, 1.699921, 25.531628], [-0.904778, 4.207324, 25.850837], [6.430426, 2.945682, 27.950196], [0.559818, 5.738182, 27.92159], [-0.90944, 4.250218, 30.058207], [6.425739, 1.714992, 30.332659], [0.625889, 4.510192, 0.966796], [7.956483, 1.993284, 1.244074], [6.507973, 0.524443, 3.405438], [0.634258, 3.283357, 3.368061], [8.023342, 2.011646, 5.4215], [0.630802, 4.592819, 5.781691], [6.492593, 0.754923, 7.731481], [7.905971, 2.941595, 23.298756], [6.439291, 1.333511, 21.423844], [0.573399, 4.173288, 21.063753], [7.910525, 2.544887, 19.210079], [-0.890368, 5.391938, 18.83762], [0.580457, 3.757335, 16.993965], [7.922689, 1.318354, 16.619344], [-0.886193, 4.968978, 14.771541], [6.459069, 2.527075, 14.389999], [7.934956, 0.897826, 12.544334], [-0.864486, 3.741624, 12.176995], [6.472537, 2.114165, 10.344123], [0.620175, 4.953714, 9.985706], [-0.805315, 3.390381, 8.130498], [6.483932, 2.693371, 6.770301]]}}, {"cell": "(10-11) twin boundary with one F", "site": "interstitial, with like sites only 2.94 Å apart, 6 neighbours at 2.15–2.16 Å and the next at 3.61", "energy_from_the_grain_eV": -0.073, "k_mesh": [4, 6, 1], "energy_eV": -211177.06178067136, "stress_GPa": [[1.5697, -0.0244, -0.0757], [-0.0244, -1.0058, 0.1829], [-0.0757, 0.1829, -0.9494]], "total_site_moment_bohr_magnetons": 0.0, "start_made_by": "relaxation in the learned potential PET-MAD", "start_angstrom": {"symbols": ["Ti", "Ti", "Ti", "Ti", "Ti", "Ti", "Ti", "Ti", "Ti", "Ti", "Ti", "Ti", "Ti", "Ti", "Ti", "Ti", "Ti", "Ti", "Ti", "Ti", "Ti", "Ti", "Ti", "Ti", "Ti", "Ti", "Ti", "Ti", "Ti", "Ti", "Ti", "Ti", "Ti", "Ti", "Ti", "Ti", "Ti", "Ti", "Ti", "Ti", "Ti", "Ti", "Ti", "Ti", "Ti", "Ti", "Ti", "Ti", "Ti", "Ti", "Ti", "Ti", "Ti", "Ti", "Ti", "Ti", "Ti", "Ti", "Ti", "Ti", "Ti", "Ti", "Ti", "Ti", "Ti", "Ti", "Ti", "Ti", "Ti", "Ti", "Ti", "Ti", "Ti", "Ti", "Ti", "Ti", "Ti", "Ti", "Ti", "Ti", "Ti", "Ti", "Ti", "Ti", "F"], "cell": [[8.8053, 0.0, 0.0], [-1.46755, 5.287906, 0.0], [-0.073378, 0.969449, 31.313173]], "positions": [[3.49655, 5.417622, 23.644932], [3.494921, 1.707968, 25.535867], [2.024794, 4.216563, 25.855668], [0.552989, 2.952402, 27.958117], [3.496569, 5.745613, 27.927713], [2.025777, 4.254845, 30.060142], [0.556388, 1.723094, 30.346314], [3.567368, 4.522596, 0.970301], [2.098355, 1.989613, 1.252151], [0.633907, 0.499984, 3.386992], [3.563978, 3.289235, 3.348641], [2.099549, 2.019563, 5.483453], [3.55126, 4.533957, 5.75641], [0.691244, 0.819273, 7.63913], [2.03125, 2.950959, 23.303739], [0.564075, 1.342532, 21.429642], [3.503653, 4.182339, 21.068696], [2.036884, 2.549532, 19.218071], [2.041737, 5.39756, 18.843034], [3.510571, 3.759493, 17.005491], [2.047032, 1.315968, 16.625967], [2.047736, 4.966864, 14.790106], [0.592195, 2.515504, 14.397946], [2.055886, 0.90611, 12.546073], [2.078499, 3.739661, 12.207621], [0.668002, 2.171102, 10.384484], [3.524398, 4.91334, 9.964433], [2.105166, 3.327684, 8.023573], [6.430498, 5.418116, 23.645129], [6.431182, 1.707041, 25.539526], [4.960506, 4.21528, 25.854671], [3.4896, 2.952478, 27.956332], [6.431255, 5.745515, 27.927608], [4.961321, 4.256678, 30.063367], [3.494051, 1.723442, 30.343903], [6.499586, 4.522769, 0.980498], [5.034595, 1.991413, 1.253124], [3.569581, 0.499576, 3.382399], [6.489691, 3.300631, 3.373688], [5.037077, 2.014075, 5.484593], [6.505957, 4.570089, 5.819501], [3.559401, 0.828907, 7.693188], [4.96771, 2.950704, 23.30261], [3.499934, 1.342429, 21.431226], [6.440023, 4.181679, 21.070293], [4.973714, 2.551267, 19.218361], [4.979317, 5.398512, 18.84174], [6.446395, 3.75714, 16.993173], [4.986237, 1.321752, 16.626409], [4.980332, 4.966732, 14.779061], [3.523266, 2.525466, 14.422737], [4.983458, 0.90418, 12.546069], [5.002373, 3.742746, 12.178379], [3.534261, 2.102167, 10.314244], [6.489641, 4.800396, 9.949011], [4.999717, 3.31118, 8.042776], [0.560107, 5.417615, 23.643942], [0.561789, 1.707729, 25.538359], [-0.90927, 4.215501, 25.854608], [6.425038, 2.953292, 27.959234], [0.55932, 5.745214, 27.930341], [-0.911368, 4.255495, 30.067694], [6.429629, 1.724225, 30.346189], [0.631206, 4.521575, 0.971071], [7.968189, 1.991411, 1.261926], [6.496368, 0.507713, 3.395395], [0.632667, 3.294415, 3.358206], [7.958774, 2.050923, 5.454643], [0.616766, 4.534522, 5.790954], [6.420577, 0.752279, 7.626632], [7.901328, 2.950654, 23.303978], [6.435811, 1.34234, 21.429385], [0.568223, 4.182117, 21.068926], [7.906935, 2.549671, 19.212499], [-0.893871, 5.396604, 18.842064], [0.574988, 3.7545, 16.996657], [7.919977, 1.317226, 16.614927], [-0.878705, 4.958409, 14.770184], [6.459283, 2.525917, 14.394922], [7.937692, 0.867983, 12.562242], [-0.874897, 3.697208, 12.157064], [6.408424, 2.105927, 10.379965], [0.628441, 4.920035, 9.948483], [-0.857037, 3.426406, 8.025305], [7.949343, 1.460386, 8.996242]]}, "relaxed_by_dft_angstrom": {"symbols": ["Ti", "Ti", "Ti", "Ti", "Ti", "Ti", "Ti", "Ti", "Ti", "Ti", "Ti", "Ti", "Ti", "Ti", "Ti", "Ti", "Ti", "Ti", "Ti", "Ti", "Ti", "Ti", "Ti", "Ti", "Ti", "Ti", "Ti", "Ti", "Ti", "Ti", "Ti", "Ti", "Ti", "Ti", "Ti", "Ti", "Ti", "Ti", "Ti", "Ti", "Ti", "Ti", "Ti", "Ti", "Ti", "Ti", "Ti", "Ti", "Ti", "Ti", "Ti", "Ti", "Ti", "Ti", "Ti", "Ti", "Ti", "Ti", "Ti", "Ti", "Ti", "Ti", "Ti", "Ti", "Ti", "Ti", "Ti", "Ti", "Ti", "Ti", "Ti", "Ti", "Ti", "Ti", "Ti", "Ti", "Ti", "Ti", "Ti", "Ti", "Ti", "Ti", "Ti", "Ti", "F"], "cell": [[8.8053, 0.0, 0.0], [-1.46755, 5.287906, 0.0], [-0.073378, 0.969449, 31.313173]], "positions": [[3.500075, 5.410383, 23.646942], [3.499003, 1.702809, 25.538516], [2.028993, 4.209415, 25.857695], [0.559138, 2.946902, 27.960927], [3.495208, 5.739701, 27.929579], [2.026786, 4.25088, 30.063974], [0.555997, 1.718611, 30.34771], [3.563678, 4.519963, 0.973525], [2.096741, 1.985829, 1.251532], [0.631074, 0.499298, 3.380377], [3.564258, 3.28468, 3.35879], [2.101039, 2.019206, 5.478828], [3.54114, 4.539873, 5.75767], [0.676897, 0.825768, 7.634443], [2.035156, 2.943914, 23.305332], [0.567187, 1.335706, 21.430763], [3.50797, 4.176091, 21.071798], [2.041372, 2.547523, 19.218561], [2.044321, 5.394213, 18.843299], [3.513912, 3.758886, 16.996964], [2.047896, 1.321891, 16.630683], [2.050992, 4.975463, 14.783692], [0.595535, 2.532435, 14.400019], [2.053217, 0.905072, 12.540555], [2.082196, 3.744825, 12.204017], [0.648832, 2.172709, 10.371075], [3.518276, 4.908931, 9.956119], [2.099325, 3.345966, 8.03021], [6.434763, 5.410627, 23.646109], [6.434491, 1.702394, 25.53972], [4.964537, 4.209225, 25.857589], [3.495225, 2.947614, 27.958982], [6.43065, 5.739296, 27.929603], [4.961272, 4.253289, 30.06456], [3.492376, 1.718955, 30.343811], [6.498604, 4.519158, 0.97811], [5.03112, 1.987948, 1.248912], [3.566448, 0.502108, 3.392982], [6.490949, 3.289262, 3.369274], [5.038561, 2.025283, 5.48683], [6.501541, 4.580709, 5.778148], [3.562584, 0.836492, 7.676671], [4.970491, 2.943465, 23.305822], [3.503623, 1.33571, 21.430309], [6.44326, 4.174418, 21.069749], [4.974889, 2.546461, 19.216852], [4.979928, 5.393883, 18.845115], [6.450168, 3.760314, 16.996602], [4.989102, 1.321427, 16.626183], [4.977708, 4.970055, 14.774821], [3.518352, 2.530525, 14.40857], [4.981855, 0.913961, 12.550845], [4.991205, 3.745163, 12.178866], [3.52271, 2.108275, 10.32725], [6.487074, 4.828078, 9.953087], [4.983149, 3.327154, 8.069891], [0.564748, 5.410727, 23.646299], [0.564052, 1.702735, 25.539435], [-0.906301, 4.209603, 25.857627], [6.430792, 2.947259, 27.960567], [0.559164, 5.739294, 27.929882], [-0.909416, 4.250661, 30.069413], [6.427982, 1.72009, 30.346764], [0.632741, 4.518721, 0.974542], [7.966001, 1.987519, 1.262854], [6.490253, 0.500794, 3.388928], [0.637328, 3.291528, 3.361146], [7.956161, 2.033311, 5.435775], [0.626805, 4.54161, 5.780073], [6.43486, 0.767877, 7.637445], [7.905399, 2.943776, 23.306939], [6.440278, 1.336152, 21.430478], [0.570758, 4.175401, 21.070891], [7.911128, 2.546685, 19.210963], [-0.88977, 5.394506, 18.844512], [0.574912, 3.757815, 16.995119], [7.919056, 1.316792, 16.614801], [-0.877551, 4.974655, 14.770943], [6.457299, 2.530358, 14.406089], [7.931985, 0.900072, 12.57548], [-0.885491, 3.703698, 12.183588], [6.415353, 2.11454, 10.375653], [0.634419, 4.917358, 9.920414], [-0.864344, 3.409965, 8.025557], [7.945686, 1.478934, 8.999326]]}}, {"cell": "(10-11) twin boundary with one F", "site": "interstitial, with like sites only 2.94 Å apart, 6 neighbours at 2.13–2.23 Å and the next at 3.50", "energy_from_the_grain_eV": -0.062, "k_mesh": [4, 6, 1], "energy_eV": -211177.05270655674, "stress_GPa": [[1.516, -0.015, -0.0765], [-0.015, -0.9915, 0.2588], [-0.0765, 0.2588, -0.8896]], "total_site_moment_bohr_magnetons": 0.0, "start_made_by": "relaxation in the learned potential PET-MAD", "start_angstrom": {"symbols": ["Ti", "Ti", "Ti", "Ti", "Ti", "Ti", "Ti", "Ti", "Ti", "Ti", "Ti", "Ti", "Ti", "Ti", "Ti", "Ti", "Ti", "Ti", "Ti", "Ti", "Ti", "Ti", "Ti", "Ti", "Ti", "Ti", "Ti", "Ti", "Ti", "Ti", "Ti", "Ti", "Ti", "Ti", "Ti", "Ti", "Ti", "Ti", "Ti", "Ti", "Ti", "Ti", "Ti", "Ti", "Ti", "Ti", "Ti", "Ti", "Ti", "Ti", "Ti", "Ti", "Ti", "Ti", "Ti", "Ti", "Ti", "Ti", "Ti", "Ti", "Ti", "Ti", "Ti", "Ti", "Ti", "Ti", "Ti", "Ti", "Ti", "Ti", "Ti", "Ti", "Ti", "Ti", "Ti", "Ti", "Ti", "Ti", "Ti", "Ti", "Ti", "Ti", "Ti", "Ti", "F"], "cell": [[8.8053, 0.0, 0.0], [-1.46755, 5.287906, 0.0], [-0.073378, 0.969449, 31.313173]], "positions": [[3.496408, 5.416658, 23.635447], [3.498723, 1.708253, 25.531485], [2.027013, 4.215115, 25.84815], [0.552836, 2.95644, 27.95386], [3.496087, 5.748976, 27.923748], [2.019082, 4.263551, 30.055404], [0.566003, 1.7288, 30.341182], [3.571068, 4.533751, 0.964042], [2.091289, 1.99607, 1.247122], [0.624414, 0.535002, 3.373465], [3.534617, 3.297134, 3.378855], [2.081347, 2.015093, 5.489353], [3.448142, 4.474118, 5.811217], [0.620309, 0.830727, 7.74712], [2.033261, 2.949581, 23.294221], [0.566779, 1.339396, 21.419166], [3.507299, 4.178861, 21.059029], [2.040707, 2.545857, 19.204638], [2.047545, 5.392743, 18.831225], [3.515159, 3.751818, 16.984939], [2.056296, 1.311746, 16.611351], [2.056709, 4.957381, 14.76466], [0.597868, 2.517928, 14.391573], [2.066291, 0.875407, 12.540471], [2.070479, 3.71938, 12.170118], [0.609252, 2.074102, 10.3127], [3.551944, 4.936598, 9.945072], [2.080736, 3.30866, 8.033028], [6.432099, 5.416317, 23.634063], [6.432525, 1.708832, 25.526878], [4.96093, 4.217651, 25.848626], [3.487476, 2.954047, 27.954269], [6.430757, 5.748671, 27.927415], [4.958713, 4.255379, 30.053514], [3.483152, 1.731135, 30.350668], [6.496536, 4.540666, 0.952248], [5.046053, 1.984453, 1.255685], [3.567115, 0.517109, 3.364547], [6.50981, 3.299108, 3.342068], [4.950958, 2.156585, 5.499022], [6.576751, 4.434766, 5.807774], [3.541064, 0.839697, 7.736522], [4.967707, 2.949634, 23.294805], [3.501708, 1.339333, 21.419964], [6.441892, 4.179051, 21.057832], [4.975633, 2.546136, 19.203741], [4.98237, 5.393074, 18.829494], [6.450816, 3.75208, 16.984358], [4.990224, 1.312377, 16.609814], [4.989989, 4.959473, 14.766008], [3.531602, 2.517306, 14.390918], [4.998334, 0.876977, 12.544258], [4.999831, 3.723976, 12.170755], [3.534258, 2.086792, 10.304449], [6.466518, 4.947558, 9.958845], [5.01607, 3.3006, 8.078087], [0.561825, 5.416754, 23.637185], [0.559451, 1.708922, 25.530008], [-0.911297, 4.217347, 25.846176], [6.425264, 2.956369, 27.947612], [0.5588, 5.74852, 27.915786], [-0.90521, 4.260543, 30.057813], [6.424623, 1.723675, 30.326553], [0.62168, 4.52999, 0.99195], [7.94982, 1.992042, 1.261756], [6.492096, 0.458788, 3.349447], [0.623243, 3.314113, 3.416022], [8.052619, 2.097893, 5.506226], [0.624242, 4.527835, 5.850689], [6.483912, 0.894017, 7.800963], [7.903989, 2.949684, 23.293685], [6.436507, 1.339916, 21.419119], [0.571722, 4.178959, 21.0591], [7.910604, 2.545859, 19.203629], [-0.88818, 5.392757, 18.829735], [0.581218, 3.751241, 16.985914], [7.925929, 1.312651, 16.60804], [-0.876316, 4.957877, 14.766533], [6.465221, 2.521478, 14.385982], [7.936246, 0.876069, 12.552603], [-0.857416, 3.726462, 12.171126], [6.476361, 2.093997, 10.320795], [0.613969, 4.90982, 9.950743], [-0.862254, 3.287162, 8.052318], [6.486657, 0.632224, 5.579579]]}, "relaxed_by_dft_angstrom": {"symbols": ["Ti", "Ti", "Ti", "Ti", "Ti", "Ti", "Ti", "Ti", "Ti", "Ti", "Ti", "Ti", "Ti", "Ti", "Ti", "Ti", "Ti", "Ti", "Ti", "Ti", "Ti", "Ti", "Ti", "Ti", "Ti", "Ti", "Ti", "Ti", "Ti", "Ti", "Ti", "Ti", "Ti", "Ti", "Ti", "Ti", "Ti", "Ti", "Ti", "Ti", "Ti", "Ti", "Ti", "Ti", "Ti", "Ti", "Ti", "Ti", "Ti", "Ti", "Ti", "Ti", "Ti", "Ti", "Ti", "Ti", "Ti", "Ti", "Ti", "Ti", "Ti", "Ti", "Ti", "Ti", "Ti", "Ti", "Ti", "Ti", "Ti", "Ti", "Ti", "Ti", "Ti", "Ti", "Ti", "Ti", "Ti", "Ti", "Ti", "Ti", "Ti", "Ti", "Ti", "Ti", "F"], "cell": [[8.8053, 0.0, 0.0], [-1.46755, 5.287906, 0.0], [-0.073378, 0.969449, 31.313173]], "positions": [[3.500422, 5.408486, 23.636894], [3.501777, 1.703368, 25.53155], [2.029774, 4.208466, 25.849261], [0.559221, 2.950397, 27.954287], [3.496689, 5.741671, 27.920836], [2.02731, 4.258718, 30.057045], [0.564336, 1.7308, 30.346678], [3.5795, 4.535437, 0.970563], [2.099254, 1.99495, 1.240229], [0.633364, 0.517494, 3.336238], [3.55205, 3.295075, 3.382336], [2.08407, 2.028614, 5.490985], [3.448216, 4.491701, 5.790124], [0.614754, 0.862938, 7.754189], [2.03728, 2.941834, 23.295857], [0.570915, 1.332266, 21.419472], [3.510593, 4.171621, 21.059838], [2.043803, 2.54084, 19.204739], [2.048576, 5.387501, 18.832479], [3.517657, 3.750973, 16.985147], [2.054727, 1.311447, 16.611469], [2.053258, 4.961102, 14.76637], [0.591833, 2.518391, 14.392142], [2.060222, 0.891448, 12.540492], [2.063812, 3.735823, 12.171525], [0.605548, 2.086208, 10.31642], [3.546814, 4.951608, 9.954655], [2.071021, 3.311159, 8.044122], [6.437095, 5.40888, 23.634722], [6.436585, 1.702629, 25.527247], [4.966068, 4.209872, 25.847581], [3.495955, 2.947999, 27.955841], [6.429817, 5.743012, 27.928438], [4.958496, 4.250718, 30.05847], [3.485978, 1.723025, 30.350243], [6.492696, 4.536116, 0.952459], [5.048403, 1.988899, 1.241914], [3.558782, 0.503621, 3.329495], [6.517241, 3.325038, 3.340036], [4.951287, 2.148812, 5.524743], [6.561273, 4.450671, 5.774758], [3.533686, 0.861463, 7.755072], [4.972178, 2.942092, 23.29558], [3.506375, 1.332191, 21.419967], [6.445455, 4.171234, 21.059039], [4.978642, 2.541307, 19.204156], [4.984165, 5.388196, 18.831506], [6.451695, 3.74939, 16.984614], [4.988294, 1.310074, 16.611783], [4.988312, 4.96364, 14.764533], [3.529284, 2.521209, 14.39212], [4.998524, 0.883901, 12.544158], [4.99603, 3.727269, 12.174647], [3.518646, 2.095128, 10.314526], [6.461598, 4.95264, 9.965158], [4.996888, 3.280927, 8.084131], [0.56655, 5.409454, 23.63829], [0.56348, 1.703699, 25.531383], [-0.906602, 4.210727, 25.847708], [6.430808, 2.952317, 27.94578], [0.559564, 5.743628, 27.917503], [-0.906585, 4.260182, 30.058689], [6.424902, 1.721449, 30.322615], [0.621768, 4.519028, 0.981915], [7.944757, 1.996162, 1.24479], [6.489117, 0.475588, 3.366464], [0.630801, 3.305079, 3.410245], [8.05253, 2.091115, 5.521225], [0.616833, 4.533357, 5.843627], [6.488685, 0.879653, 7.78259], [7.908397, 2.942609, 23.295417], [6.441261, 1.332175, 21.420377], [0.575466, 4.171857, 21.06045], [7.914714, 2.541193, 19.203557], [-0.886621, 5.387375, 18.831136], [0.581783, 3.751141, 16.984737], [7.925329, 1.309537, 16.610128], [-0.876773, 4.960732, 14.76588], [6.461093, 2.52409, 14.388384], [7.926339, 0.88496, 12.548914], [-0.86479, 3.733513, 12.171348], [6.470424, 2.103216, 10.317829], [0.606538, 4.92424, 9.955012], [-0.864443, 3.295179, 8.066903], [6.482308, 0.647351, 5.590584]]}}, {"cell": "clean Σ7(0001) twist boundary", "k_mesh": [5, 5, 1], "energy_eV": -210364.32520815844, "stress_GPa": [[0.4088, 0.0046, 0.0438], [0.0046, 0.4026, -0.0083], [0.0438, -0.0083, -0.0734]], "total_site_moment_bohr_magnetons": 0.0, "start_made_by": "relaxation in the learned potential PET-MAD", "start_angstrom": {"symbols": ["Ti", "Ti", "Ti", "Ti", "Ti", "Ti", "Ti", "Ti", "Ti", "Ti", "Ti", "Ti", "Ti", "Ti", "Ti", "Ti", "Ti", "Ti", "Ti", "Ti", "Ti", "Ti", "Ti", "Ti", "Ti", "Ti", "Ti", "Ti", "Ti", "Ti", "Ti", "Ti", "Ti", "Ti", "Ti", "Ti", "Ti", "Ti", "Ti", "Ti", "Ti", "Ti", "Ti", "Ti", "Ti", "Ti", "Ti", "Ti", "Ti", "Ti", "Ti", "Ti", "Ti", "Ti", "Ti", "Ti", "Ti", "Ti", "Ti", "Ti", "Ti", "Ti", "Ti", "Ti", "Ti", "Ti", "Ti", "Ti", "Ti", "Ti", "Ti", "Ti", "Ti", "Ti", "Ti", "Ti", "Ti", "Ti", "Ti", "Ti", "Ti", "Ti", "Ti", "Ti"], "cell": [[7.33775, 2.541871, 0.0], [1.46755, 7.625613, 0.0], [-0.807153, 4.109358, 27.962689]], "positions": [[0.026623, 4.550749, 22.176398], [5.825414, 6.242931, 24.492771], [1.443164, 7.153359, 22.154396], [-0.039264, 6.23098, 24.472934], [2.839313, 9.519885, 22.172895], [1.373653, 8.772107, 24.494245], [2.772875, 4.527202, 22.146873], [2.87773, 11.276286, 24.491378], [4.385766, 6.988224, 22.151148], [2.867953, 6.221687, 24.470263], [5.801226, 9.612466, 22.259482], [4.328165, 8.735731, 24.47146], [7.204472, 12.22364, 22.175711], [5.783534, 11.327519, 24.471704], [-0.05712, 4.52746, 26.816563], [8.087363, 9.731562, 1.180415], [1.414667, 7.071048, 26.822029], [0.752149, 2.10999, 1.174958], [2.874695, 9.606024, 26.821847], [2.220345, 4.650887, 1.187647], [4.339095, 12.153985, 26.8162], [3.68633, 7.198532, 1.180938], [4.343913, 7.060491, 26.81604], [3.691148, 2.105037, 1.180778], [5.809898, 9.608135, 26.809331], [5.155548, 4.652999, 1.175131], [7.278094, 12.149033, 26.82202], [6.615577, 7.187975, 1.174949], [2.20483, 8.016091, 3.504207], [8.003621, 9.708273, 5.82058], [2.246709, 2.931503, 3.525274], [0.825771, 2.035382, 5.821267], [3.702078, 5.523291, 3.525518], [2.229017, 4.646557, 5.737496], [5.16229, 8.037336, 3.526715], [3.644477, 7.270799, 5.84583], [5.152513, 2.982736, 3.5056], [5.257368, 9.73182, 5.850105], [6.65659, 5.486916, 3.502733], [5.19093, 4.739137, 5.824083], [8.069507, 8.028043, 3.524044], [6.587079, 7.105664, 5.842582], [1.187914, 5.883676, 19.805427], [6.852117, 8.249996, 17.506863], [4.00826, 4.930708, 19.802612], [2.271343, 4.645324, 17.484077], [0.864103, 8.848567, 19.831449], [6.462654, 11.196822, 17.506618], [3.422934, 7.851151, 19.801925], [1.804136, 7.528878, 17.486944], [6.150036, 6.64869, 19.827175], [4.536603, 6.490963, 17.485551], [3.073543, 10.793614, 19.823926], [-0.062819, 2.831692, 17.508059], [5.809677, 9.610839, 19.71884], [4.107738, 9.386911, 17.505388], [1.18703, 5.976793, 15.156475], [6.843214, 8.282229, 12.840503], [3.912207, 4.888755, 15.156302], [2.230226, 4.648986, 12.827987], [8.110665, 11.428146, 15.162122], [6.428339, 11.178031, 12.840684], [3.492051, 7.798444, 15.161759], [1.814521, 7.558761, 12.834696], [6.215722, 6.700261, 15.162282], [4.538192, 6.460579, 12.835219], [1.601905, 3.080992, 15.156294], [-0.080422, 2.830876, 12.834856], [5.800017, 9.610037, 15.168991], [4.118037, 9.370268, 12.840676], [1.178126, 6.009026, 10.490115], [6.842329, 8.375347, 8.191551], [3.922505, 4.872112, 10.49159], [2.220566, 4.648183, 8.278138], [8.093062, 11.42733, 10.488919], [4.9567, 3.465408, 8.173052], [3.493641, 7.768059, 10.511427], [1.880207, 7.610332, 8.169803], [6.226108, 6.730145, 10.510034], [4.607309, 6.407872, 8.195053], [1.567589, 3.0622, 10.49036], [7.16614, 5.410455, 8.165529], [5.7589, 9.613698, 10.512901], [4.021983, 9.328314, 8.194366]]}, "relaxed_by_dft_angstrom": {"symbols": ["Ti", "Ti", "Ti", "Ti", "Ti", "Ti", "Ti", "Ti", "Ti", "Ti", "Ti", "Ti", "Ti", "Ti", "Ti", "Ti", "Ti", "Ti", "Ti", "Ti", "Ti", "Ti", "Ti", "Ti", "Ti", "Ti", "Ti", "Ti", "Ti", "Ti", "Ti", "Ti", "Ti", "Ti", "Ti", "Ti", "Ti", "Ti", "Ti", "Ti", "Ti", "Ti", "Ti", "Ti", "Ti", "Ti", "Ti", "Ti", "Ti", "Ti", "Ti", "Ti", "Ti", "Ti", "Ti", "Ti", "Ti", "Ti", "Ti", "Ti", "Ti", "Ti", "Ti", "Ti", "Ti", "Ti", "Ti", "Ti", "Ti", "Ti", "Ti", "Ti", "Ti", "Ti", "Ti", "Ti", "Ti", "Ti", "Ti", "Ti", "Ti", "Ti", "Ti", "Ti"], "cell": [[7.33775, 2.541871, 0.0], [1.46755, 7.625613, 0.0], [-0.807153, 4.109358, 27.962689]], "positions": [[0.007538, 4.531087, 22.194856], [5.830472, 6.239214, 24.503041], [1.451933, 7.139139, 22.212168], [-0.025719, 6.205534, 24.46635], [2.840224, 9.545436, 22.193443], [1.378052, 8.770845, 24.504069], [2.784829, 4.533236, 22.210653], [2.882158, 11.272352, 24.502992], [4.376082, 6.989799, 22.211891], [2.869798, 6.218972, 24.490351], [5.806058, 9.609981, 22.290383], [4.308313, 8.737464, 24.465899], [7.233891, 12.211301, 22.194242], [5.804477, 11.345759, 24.466899], [-0.050602, 4.526741, 26.825124], [8.080845, 9.732282, 1.171854], [1.408092, 7.073894, 26.839852], [0.749481, 2.105907, 1.159146], [2.868053, 9.599207, 26.83786], [2.221505, 4.652288, 1.194995], [4.342495, 12.149384, 26.834923], [3.684075, 7.195319, 1.170644], [4.346168, 7.063703, 26.826334], [3.687748, 2.109639, 1.162055], [5.808738, 9.606734, 26.801983], [5.16219, 4.659815, 1.159118], [7.280762, 12.153115, 26.837832], [6.622151, 7.185128, 1.157126], [2.199771, 8.019809, 3.493937], [8.022705, 9.727936, 5.802122], [2.225766, 2.913264, 3.530079], [0.796352, 2.047722, 5.802736], [3.72193, 5.521559, 3.531079], [2.224185, 4.649041, 5.706595], [5.160445, 8.040051, 3.506627], [3.654161, 7.269223, 5.785087], [5.148085, 2.986671, 3.493986], [5.245414, 9.725786, 5.786325], [6.652191, 5.488178, 3.492909], [5.190019, 4.713587, 5.803535], [8.055962, 8.053489, 3.530628], [6.578311, 7.119883, 5.78481], [1.196551, 5.907739, 19.784879], [6.871194, 8.244237, 17.512423], [3.976363, 4.930169, 19.78408], [2.26679, 4.645786, 17.474254], [0.855242, 8.858607, 19.767669], [6.449977, 11.221532, 17.511423], [3.433357, 7.825809, 19.783466], [1.798564, 7.526868, 17.47533], [6.159613, 6.646559, 19.766432], [4.530526, 6.489388, 17.475281], [3.060123, 10.783664, 19.766154], [-0.06554, 2.829856, 17.487971], [5.804268, 9.610326, 19.68794], [4.085717, 9.368309, 17.511972], [1.190667, 5.967999, 15.140462], [6.839576, 8.291023, 12.856516], [3.911244, 4.893536, 15.140491], [2.229669, 4.650717, 12.820639], [8.1058, 11.425136, 15.143399], [6.421177, 11.177827, 12.858508], [3.485732, 7.800195, 15.153199], [1.815423, 7.554941, 12.844989], [6.21482, 6.704081, 15.151989], [4.544511, 6.458828, 12.843779], [1.609066, 3.081195, 15.13847], [-0.075557, 2.833887, 12.853579], [5.800575, 9.608305, 15.176339], [4.118999, 9.365486, 12.856487], [1.159049, 6.014785, 10.484555], [6.833692, 8.351283, 8.212099], [3.944527, 4.890713, 10.485006], [2.225975, 4.648697, 8.309038], [8.095783, 11.429166, 10.509007], [4.970121, 3.475358, 8.230824], [3.499718, 7.769634, 10.521697], [1.87063, 7.612464, 8.230546], [6.23168, 6.732154, 10.521648], [4.596886, 6.433213, 8.213512], [1.580266, 3.03749, 10.485555], [7.175001, 5.400415, 8.229309], [5.763454, 9.613237, 10.522724], [4.05388, 9.328853, 8.212898]]}}, {"cell": "Σ7(0001) twist boundary with one F", "site": "interstitial, 6 neighbours at 2.15–2.17 Å and the next at 3.60", "energy_from_the_grain_eV": -0.149, "k_mesh": [5, 5, 1], "energy_eV": -211175.31382031212, "stress_GPa": [[0.0018, -0.0124, 0.0432], [-0.0124, 0.0043, 0.0167], [0.0432, 0.0167, -0.7163]], "total_site_moment_bohr_magnetons": 0.0, "start_made_by": "relaxation in the learned potential PET-MAD", "start_angstrom": {"symbols": ["Ti", "Ti", "Ti", "Ti", "Ti", "Ti", "Ti", "Ti", "Ti", "Ti", "Ti", "Ti", "Ti", "Ti", "Ti", "Ti", "Ti", "Ti", "Ti", "Ti", "Ti", "Ti", "Ti", "Ti", "Ti", "Ti", "Ti", "Ti", "Ti", "Ti", "Ti", "Ti", "Ti", "Ti", "Ti", "Ti", "Ti", "Ti", "Ti", "Ti", "Ti", "Ti", "Ti", "Ti", "Ti", "Ti", "Ti", "Ti", "Ti", "Ti", "Ti", "Ti", "Ti", "Ti", "Ti", "Ti", "Ti", "Ti", "Ti", "Ti", "Ti", "Ti", "Ti", "Ti", "Ti", "Ti", "Ti", "Ti", "Ti", "Ti", "Ti", "Ti", "Ti", "Ti", "Ti", "Ti", "Ti", "Ti", "Ti", "Ti", "Ti", "Ti", "Ti", "Ti", "F"], "cell": [[7.33775, 2.541871, 0.0], [1.46755, 7.625613, 0.0], [-0.807153, 4.109358, 27.962689]], "positions": [[-0.000153, 4.501121, 22.167488], [5.84187, 6.261979, 24.50629], [1.441668, 7.135748, 22.233235], [-0.006063, 6.133325, 24.381091], [2.878556, 9.541597, 22.163869], [1.456456, 8.822536, 24.416034], [2.782535, 4.547269, 22.191322], [2.895236, 11.268195, 24.475268], [4.376952, 6.982564, 22.220801], [2.888581, 6.209385, 24.493819], [5.819399, 9.603168, 22.296931], [4.293455, 8.738738, 24.476184], [7.247698, 12.199885, 22.214506], [5.760732, 11.386258, 24.383185], [-0.055866, 4.51356, 26.831278], [8.081721, 9.771946, 1.208397], [1.465392, 7.053924, 26.940123], [0.745667, 2.120502, 1.156782], [2.88552, 9.607648, 26.846493], [2.204775, 4.666961, 1.195295], [4.324703, 12.172715, 26.838564], [3.676405, 7.207077, 1.173198], [4.344784, 7.067093, 26.863191], [3.698478, 2.101417, 1.196859], [5.740135, 9.569076, 26.907486], [5.125188, 4.659946, 1.199548], [7.2778, 12.233993, 26.939932], [6.612332, 7.190346, 1.155049], [2.204112, 8.030576, 3.515647], [8.021235, 9.740115, 5.826408], [2.221946, 2.925999, 3.55794], [0.793167, 2.057287, 5.815983], [3.706934, 5.537975, 3.551757], [2.216803, 4.656811, 5.724363], [5.148955, 8.035911, 3.529034], [3.649515, 7.273385, 5.806267], [5.142244, 2.994848, 3.531202], [5.238442, 9.731593, 5.803282], [6.651488, 5.493479, 3.523358], [5.182042, 4.723347, 5.822849], [8.039327, 8.062394, 3.560658], [6.570898, 7.126771, 5.803779], [1.202653, 5.914443, 19.765676], [6.87207, 8.242459, 17.504001], [3.981373, 4.928014, 19.760301], [2.267754, 4.643699, 17.465704], [0.858322, 8.858386, 19.754799], [6.450511, 11.218342, 17.50401], [3.442527, 7.815282, 19.769445], [1.800692, 7.52705, 17.471749], [6.164551, 6.644223, 19.74712], [4.531589, 6.487492, 17.467596], [3.066164, 10.777552, 19.740715], [-0.067336, 2.828019, 17.47885], [5.805831, 9.604602, 19.673373], [4.087297, 9.365138, 17.499931], [1.19317, 5.968351, 15.136301], [6.840606, 8.28973, 12.859572], [3.91361, 4.893316, 15.13532], [2.231511, 4.648448, 12.822648], [8.108579, 11.425097, 15.139982], [6.423026, 11.176102, 12.860529], [3.487722, 7.799396, 15.14881], [1.81657, 7.553468, 12.849088], [6.216788, 6.704534, 15.146689], [4.545674, 6.456514, 12.845673], [1.610926, 3.08158, 15.132936], [-0.073701, 2.832009, 12.85528], [5.802565, 9.608556, 15.170904], [4.119959, 9.36412, 12.858285], [1.161938, 6.011978, 10.494647], [6.839218, 8.348686, 8.229499], [3.946917, 4.889663, 10.491704], [2.230099, 4.645202, 8.320198], [8.096836, 11.427677, 10.516517], [4.975111, 3.469583, 8.240188], [3.502429, 7.769638, 10.530764], [1.873438, 7.604852, 8.25276], [6.234518, 6.731109, 10.528663], [4.599676, 6.432485, 8.224881], [1.581352, 3.035517, 10.491642], [7.174822, 5.39712, 8.24181], [5.764837, 9.612873, 10.528983], [4.057469, 9.325473, 8.224624], [7.255165, 10.468004, 25.662796]]}, "relaxed_by_dft_angstrom": {"symbols": ["Ti", "Ti", "Ti", "Ti", "Ti", "Ti", "Ti", "Ti", "Ti", "Ti", "Ti", "Ti", "Ti", "Ti", "Ti", "Ti", "Ti", "Ti", "Ti", "Ti", "Ti", "Ti", "Ti", "Ti", "Ti", "Ti", "Ti", "Ti", "Ti", "Ti", "Ti", "Ti", "Ti", "Ti", "Ti", "Ti", "Ti", "Ti", "Ti", "Ti", "Ti", "Ti", "Ti", "Ti", "Ti", "Ti", "Ti", "Ti", "Ti", "Ti", "Ti", "Ti", "Ti", "Ti", "Ti", "Ti", "Ti", "Ti", "Ti", "Ti", "Ti", "Ti", "Ti", "Ti", "Ti", "Ti", "Ti", "Ti", "Ti", "Ti", "Ti", "Ti", "Ti", "Ti", "Ti", "Ti", "Ti", "Ti", "Ti", "Ti", "Ti", "Ti", "Ti", "Ti", "F"], "cell": [[7.33775, 2.541871, 0.0], [1.46755, 7.625613, 0.0], [-0.807153, 4.109358, 27.962689]], "positions": [[0.010356, 4.517741, 22.154202], [5.844546, 6.26417, 24.476704], [1.468024, 7.136532, 22.208842], [-0.018115, 6.154115, 24.404166], [2.863964, 9.557968, 22.145074], [1.445703, 8.81855, 24.422514], [2.772397, 4.54611, 22.160702], [2.89424, 11.280501, 24.474458], [4.374346, 6.987424, 22.1941], [2.891688, 6.197974, 24.463919], [5.809031, 9.600003, 22.277589], [4.290156, 8.739876, 24.44682], [7.236556, 12.21667, 22.188591], [5.762333, 11.370337, 24.39772], [-0.059962, 4.508367, 26.859174], [8.077011, 9.759036, 1.217519], [1.457277, 7.04939, 26.926821], [0.749788, 2.093852, 1.176071], [2.887731, 9.605747, 26.869737], [2.221311, 4.666903, 1.203481], [4.32934, 12.17148, 26.870098], [3.679828, 7.200068, 1.198213], [4.343738, 7.068298, 26.865438], [3.703161, 2.103802, 1.214187], [5.746416, 9.572987, 26.90713], [5.13419, 4.651753, 1.215081], [7.276304, 12.212135, 26.919109], [6.604602, 7.193057, 1.17499], [2.204484, 8.030182, 3.530159], [8.022311, 9.737338, 5.8335], [2.222892, 2.925196, 3.55906], [0.795266, 2.057663, 5.827643], [3.705576, 5.53351, 3.562116], [2.216966, 4.655269, 5.729612], [5.155012, 8.030803, 3.542069], [3.650622, 7.278189, 5.819573], [5.146813, 2.994315, 3.536967], [5.241245, 9.728994, 5.806588], [6.653964, 5.494269, 3.529889], [5.182717, 4.725476, 5.829321], [8.043486, 8.060363, 3.562555], [6.56957, 7.125822, 5.813228], [1.198188, 5.912576, 19.775554], [6.87443, 8.24474, 17.498373], [3.980463, 4.932597, 19.755243], [2.269087, 4.6492, 17.457191], [0.859376, 8.862479, 19.74645], [6.449743, 11.218426, 17.499169], [3.433073, 7.82179, 19.768236], [1.801541, 7.527969, 17.467044], [6.161046, 6.641575, 19.745318], [4.535441, 6.49255, 17.461261], [3.060346, 10.782207, 19.731611], [-0.067391, 2.830023, 17.472661], [5.799243, 9.60663, 19.671799], [4.090265, 9.366919, 17.494884], [1.192741, 5.969909, 15.137734], [6.842288, 8.291576, 12.85578], [3.914271, 4.893371, 15.134217], [2.231329, 4.650022, 12.821204], [8.107057, 11.423887, 15.137442], [6.42241, 11.17762, 12.858096], [3.485691, 7.800334, 15.14921], [1.818105, 7.555333, 12.846423], [6.21655, 6.70661, 15.144581], [4.546145, 6.458963, 12.844094], [1.611584, 3.082394, 15.132211], [-0.073743, 2.833816, 12.853649], [5.8032, 9.607923, 15.169266], [4.121785, 9.365612, 12.856283], [1.163632, 6.011694, 10.496178], [6.838507, 8.350961, 8.226946], [3.945409, 4.888039, 10.495139], [2.22763, 4.644907, 8.320939], [8.095436, 11.428174, 10.514813], [4.973612, 3.470607, 8.240271], [3.502677, 7.76908, 10.531845], [1.871865, 7.609254, 8.250555], [6.235625, 6.731225, 10.529589], [4.599073, 6.429054, 8.228807], [1.582523, 3.035672, 10.494774], [7.173775, 5.396244, 8.243848], [5.765515, 9.612668, 10.529522], [4.056473, 9.326185, 8.222173], [7.262987, 10.451195, 25.664596]]}}, {"cell": "Σ7(0001) twist boundary with one F", "site": "interstitial, 6 neighbours at 2.15–2.16 Å and the next at 3.60", "energy_from_the_grain_eV": -0.016, "k_mesh": [5, 5, 1], "energy_eV": -211175.18441801268, "stress_GPa": [[0.041, 0.0162, 0.0527], [0.0162, 0.0422, 0.0116], [0.0527, 0.0116, -0.624]], "total_site_moment_bohr_magnetons": 0.0, "start_made_by": "relaxation in the learned potential PET-MAD", "start_angstrom": {"symbols": ["Ti", "Ti", "Ti", "Ti", "Ti", "Ti", "Ti", "Ti", "Ti", "Ti", "Ti", "Ti", "Ti", "Ti", "Ti", "Ti", "Ti", "Ti", "Ti", "Ti", "Ti", "Ti", "Ti", "Ti", "Ti", "Ti", "Ti", "Ti", "Ti", "Ti", "Ti", "Ti", "Ti", "Ti", "Ti", "Ti", "Ti", "Ti", "Ti", "Ti", "Ti", "Ti", "Ti", "Ti", "Ti", "Ti", "Ti", "Ti", "Ti", "Ti", "Ti", "Ti", "Ti", "Ti", "Ti", "Ti", "Ti", "Ti", "Ti", "Ti", "Ti", "Ti", "Ti", "Ti", "Ti", "Ti", "Ti", "Ti", "Ti", "Ti", "Ti", "Ti", "Ti", "Ti", "Ti", "Ti", "Ti", "Ti", "Ti", "Ti", "Ti", "Ti", "Ti", "Ti", "F"], "cell": [[7.33775, 2.541871, 0.0], [1.46755, 7.625613, 0.0], [-0.807153, 4.109358, 27.962689]], "positions": [[0.019225, 4.534856, 22.191697], [5.834541, 6.269343, 24.478799], [1.457224, 7.145655, 22.199873], [-0.021322, 6.212955, 24.484179], [2.831056, 9.552166, 22.178747], [1.37284, 8.780345, 24.517973], [2.786227, 4.517721, 22.2046], [2.881662, 11.273605, 24.513881], [4.378137, 6.979609, 22.177197], [2.888436, 6.200186, 24.472991], [5.813098, 9.603048, 22.27764], [4.278576, 8.73087, 24.441661], [7.229501, 12.209578, 22.176096], [5.807328, 11.336552, 24.486633], [-0.055265, 4.511133, 26.828752], [8.081503, 9.762651, 1.180767], [1.473668, 7.050168, 26.745061], [0.752033, 2.03718, 1.265416], [2.891181, 9.60725, 26.83935], [2.277579, 4.701519, 1.29902], [4.328839, 12.170094, 26.839468], [3.67853, 7.200226, 1.208973], [4.348492, 7.068735, 26.797564], [3.697058, 2.103767, 1.169143], [5.747214, 9.570203, 26.705556], [5.136441, 4.664032, 1.167668], [7.275154, 12.237898, 26.741414], [6.552121, 7.224576, 1.263413], [2.188128, 8.000898, 3.530045], [8.005883, 9.735599, 5.82253], [2.215827, 2.9358, 3.523398], [0.798466, 2.057051, 5.827877], [3.741551, 5.537247, 3.564773], [2.21006, 4.664835, 5.729805], [5.132495, 8.06943, 3.537095], [3.649129, 7.278559, 5.829626], [5.141177, 2.995381, 3.494618], [5.236587, 9.749913, 5.799571], [6.64765, 5.491283, 3.489761], [5.192313, 4.711164, 5.827008], [8.044052, 8.05898, 3.524479], [6.563972, 7.118166, 5.815163], [1.209094, 5.909029, 19.782998], [6.877772, 8.243272, 17.513708], [3.986136, 4.932263, 19.783716], [2.27229, 4.646772, 17.473416], [0.865752, 8.859956, 19.766694], [6.454327, 11.22217, 17.509701], [3.440969, 7.832211, 19.770302], [1.803027, 7.527383, 17.473359], [6.171895, 6.645321, 19.763709], [4.535889, 6.490122, 17.473396], [3.074276, 10.782883, 19.75848], [-0.060034, 2.828587, 17.486984], [5.817253, 9.609581, 19.684166], [4.092362, 9.369157, 17.509208], [1.195824, 5.967983, 15.143974], [6.842086, 8.288764, 12.865952], [3.91604, 4.89421, 15.144416], [2.23275, 4.647274, 12.828425], [8.111456, 11.426281, 15.146966], [6.424373, 11.174866, 12.866293], [3.491317, 7.800474, 15.155395], [1.818263, 7.552123, 12.854552], [6.220092, 6.704322, 15.15573], [4.547411, 6.455271, 12.852594], [1.614716, 3.082096, 15.141457], [-0.071305, 2.830436, 12.861479], [5.806822, 9.608641, 15.179605], [4.122184, 9.363285, 12.864258], [1.162302, 6.009551, 10.499054], [6.837705, 8.345158, 8.232186], [3.946858, 4.886297, 10.49744], [2.227817, 4.640822, 8.323023], [8.096944, 11.424977, 10.522046], [4.974155, 3.464467, 8.241911], [3.503118, 7.766825, 10.537135], [1.872036, 7.600916, 8.254385], [6.236002, 6.728568, 10.53616], [4.600753, 6.425159, 8.232245], [1.582841, 3.032204, 10.496887], [7.173899, 5.394394, 8.24394], [5.764975, 9.609174, 10.534198], [4.055793, 9.319433, 8.222405], [0.738759, 3.818491, 0.026797]]}, "relaxed_by_dft_angstrom": {"symbols": ["Ti", "Ti", "Ti", "Ti", "Ti", "Ti", "Ti", "Ti", "Ti", "Ti", "Ti", "Ti", "Ti", "Ti", "Ti", "Ti", "Ti", "Ti", "Ti", "Ti", "Ti", "Ti", "Ti", "Ti", "Ti", "Ti", "Ti", "Ti", "Ti", "Ti", "Ti", "Ti", "Ti", "Ti", "Ti", "Ti", "Ti", "Ti", "Ti", "Ti", "Ti", "Ti", "Ti", "Ti", "Ti", "Ti", "Ti", "Ti", "Ti", "Ti", "Ti", "Ti", "Ti", "Ti", "Ti", "Ti", "Ti", "Ti", "Ti", "Ti", "Ti", "Ti", "Ti", "Ti", "Ti", "Ti", "Ti", "Ti", "Ti", "Ti", "Ti", "Ti", "Ti", "Ti", "Ti", "Ti", "Ti", "Ti", "Ti", "Ti", "Ti", "Ti", "Ti", "Ti", "F"], "cell": [[7.33775, 2.541871, 0.0], [1.46755, 7.625613, 0.0], [-0.807153, 4.109358, 27.962689]], "positions": [[0.015915, 4.537081, 22.172848], [5.831785, 6.265425, 24.469671], [1.45429, 7.14461, 22.199109], [-0.015975, 6.199904, 24.469086], [2.829748, 9.550532, 22.171161], [1.380708, 8.782719, 24.511602], [2.783115, 4.519446, 22.190745], [2.883717, 11.275144, 24.493659], [4.374257, 6.97987, 22.173067], [2.89508, 6.212392, 24.45726], [5.812714, 9.604903, 22.270418], [4.292863, 8.729782, 24.434877], [7.226033, 12.208616, 22.175916], [5.794336, 11.346262, 24.466552], [-0.058928, 4.516318, 26.790915], [8.084943, 9.751902, 1.218267], [1.46794, 7.047465, 26.748841], [0.749576, 2.04651, 1.260057], [2.89023, 9.605263, 26.80194], [2.261391, 4.681777, 1.297362], [4.33352, 12.170261, 26.79961], [3.67514, 7.198359, 1.217255], [4.350644, 7.070597, 26.791166], [3.69226, 2.098251, 1.20866], [5.763702, 9.587028, 26.710857], [5.134801, 4.664073, 1.20643], [7.275492, 12.221522, 26.748203], [6.558353, 7.220967, 1.260078], [2.194395, 8.002604, 3.539561], [8.010751, 9.732454, 5.838504], [2.231332, 2.922044, 3.541561], [0.801736, 2.058941, 5.83102], [3.732043, 5.538011, 3.572856], [2.212273, 4.663156, 5.737887], [5.131008, 8.054352, 3.551237], [3.652806, 7.285771, 5.836662], [5.143154, 2.993014, 3.513266], [5.242626, 9.749159, 5.813389], [6.645618, 5.485729, 3.49769], [5.195751, 4.717174, 5.835738], [8.040934, 8.068817, 3.540326], [6.570447, 7.121445, 5.812446], [1.202161, 5.910713, 19.779858], [6.876873, 8.24199, 17.507476], [3.981554, 4.926892, 19.776311], [2.271692, 4.647847, 17.469877], [0.861716, 8.8582, 19.767099], [6.457054, 11.22026, 17.506684], [3.439414, 7.833483, 19.76663], [1.800696, 7.527821, 17.472886], [6.166402, 6.642511, 19.757442], [4.535161, 6.489675, 17.470455], [3.066636, 10.784792, 19.754857], [-0.06154, 2.82602, 17.489065], [5.81307, 9.608465, 19.680671], [4.094588, 9.371273, 17.504274], [1.195581, 5.968265, 15.143249], [6.842224, 8.288289, 12.865497], [3.915217, 4.890677, 15.14357], [2.232162, 4.648794, 12.827987], [8.109968, 11.423932, 15.146639], [6.425588, 11.174662, 12.866269], [3.489203, 7.798961, 15.15531], [1.819826, 7.554437, 12.853264], [6.218257, 6.702174, 15.15557], [4.548301, 6.456801, 12.853402], [1.612142, 3.081713, 15.141597], [-0.072026, 2.832367, 12.862111], [5.806165, 9.607144, 15.18042], [4.123166, 9.365276, 12.864834], [1.162612, 6.013514, 10.501893], [6.838152, 8.346585, 8.231628], [3.944274, 4.885203, 10.503982], [2.226407, 4.647055, 8.327716], [8.098431, 11.43031, 10.519544], [4.973052, 3.471328, 8.248913], [3.503548, 7.767261, 10.538683], [1.871015, 7.612153, 8.254121], [6.237337, 6.728851, 10.536247], [4.598609, 6.424723, 8.240345], [1.581364, 3.03512, 10.50123], [7.175434, 5.3989, 8.243459], [5.766361, 9.609475, 10.537283], [4.057463, 9.329299, 8.230897], [0.747529, 3.808536, 0.023029]]}}, {"cell": "Σ7(0001) twist boundary with one F", "site": "interstitial, 6 neighbours at 2.14–2.18 Å and the next at 3.50", "energy_from_the_grain_eV": -0.004, "k_mesh": [5, 5, 1], "energy_eV": -211175.17599775983, "stress_GPa": [[0.0796, 0.0224, -0.0297], [0.0224, -0.0896, -0.0185], [-0.0297, -0.0185, -0.4443]], "total_site_moment_bohr_magnetons": 0.0, "start_made_by": "relaxation in the learned potential PET-MAD", "start_angstrom": {"symbols": ["Ti", "Ti", "Ti", "Ti", "Ti", "Ti", "Ti", "Ti", "Ti", "Ti", "Ti", "Ti", "Ti", "Ti", "Ti", "Ti", "Ti", "Ti", "Ti", "Ti", "Ti", "Ti", "Ti", "Ti", "Ti", "Ti", "Ti", "Ti", "Ti", "Ti", "Ti", "Ti", "Ti", "Ti", "Ti", "Ti", "Ti", "Ti", "Ti", "Ti", "Ti", "Ti", "Ti", "Ti", "Ti", "Ti", "Ti", "Ti", "Ti", "Ti", "Ti", "Ti", "Ti", "Ti", "Ti", "Ti", "Ti", "Ti", "Ti", "Ti", "Ti", "Ti", "Ti", "Ti", "Ti", "Ti", "Ti", "Ti", "Ti", "Ti", "Ti", "Ti", "Ti", "Ti", "Ti", "Ti", "Ti", "Ti", "Ti", "Ti", "Ti", "Ti", "Ti", "Ti", "F"], "cell": [[7.33775, 2.541871, 0.0], [1.46755, 7.625613, 0.0], [-0.807153, 4.109358, 27.962689]], "positions": [[0.069819, 4.467098, 22.086755], [5.83232, 6.178137, 24.59909], [1.487707, 7.141802, 22.219556], [0.035978, 6.246651, 24.553102], [2.853805, 9.538345, 22.204354], [1.377527, 8.772611, 24.539401], [2.763705, 4.527257, 22.219545], [2.884197, 11.257565, 24.516782], [4.339379, 6.896047, 22.126137], [2.85468, 6.23688, 24.503714], [5.830634, 9.761081, 22.188537], [4.257842, 8.788905, 24.546338], [7.259854, 12.213367, 22.200779], [5.816299, 11.374141, 24.452897], [-0.045305, 4.542776, 26.818112], [8.089779, 9.73746, 1.196464], [1.431102, 7.082175, 26.866668], [0.747207, 2.116111, 1.183825], [2.857767, 9.618022, 26.86249], [2.225148, 4.658394, 1.227345], [4.348974, 12.154368, 26.830897], [3.691444, 7.21176, 1.187516], [4.356563, 7.072697, 26.817245], [3.698959, 2.107392, 1.178714], [5.811161, 9.609329, 26.784825], [5.164933, 4.660293, 1.181932], [7.27838, 12.13839, 26.866352], [6.615706, 7.187699, 1.170652], [2.202213, 8.021348, 3.505807], [8.025497, 9.727372, 5.813613], [2.231466, 2.912823, 3.546033], [0.798964, 2.048369, 5.814688], [3.725136, 5.526582, 3.546487], [2.226334, 4.648447, 5.719554], [5.16374, 8.04281, 3.521531], [3.6559, 7.268582, 5.798268], [5.150897, 2.989412, 3.50709], [5.24862, 9.725512, 5.800095], [6.654412, 5.491119, 3.505175], [5.193248, 4.712483, 5.816403], [8.055126, 8.053138, 3.546564], [6.577688, 7.118652, 5.800882], [1.196065, 5.895541, 19.800142], [6.868789, 8.24123, 17.495399], [3.972482, 4.924237, 19.806237], [2.264632, 4.63723, 17.482492], [0.836538, 8.855264, 19.767553], [6.44427, 11.233366, 17.497162], [3.420604, 7.82765, 19.784107], [1.78134, 7.522104, 17.47508], [6.142989, 6.649168, 19.731265], [4.513594, 6.485404, 17.462456], [3.041964, 10.789121, 19.79735], [-0.06789, 2.818094, 17.482222], [5.798994, 9.600134, 19.651183], [4.073628, 9.362692, 17.500919], [1.19049, 5.964115, 15.140826], [6.838257, 8.289863, 12.858586], [3.904732, 4.893924, 15.137763], [2.22721, 4.64824, 12.821305], [8.103448, 11.422787, 15.139965], [6.419869, 11.177621, 12.858658], [3.480653, 7.803052, 15.152286], [1.813468, 7.551757, 12.846756], [6.208798, 6.700537, 15.147289], [4.542242, 6.458886, 12.844449], [1.607013, 3.083121, 15.140355], [-0.076349, 2.831197, 12.855005], [5.797478, 9.608227, 15.174131], [4.117034, 9.365029, 12.857352], [1.160801, 6.014268, 10.489913], [6.839056, 8.350055, 8.221612], [3.946366, 4.891864, 10.489016], [2.231386, 4.648556, 8.315524], [8.0978, 11.42743, 10.513518], [4.975558, 3.472143, 8.238714], [3.50151, 7.769879, 10.526221], [1.875501, 7.610474, 8.239565], [6.233494, 6.73192, 10.527519], [4.603412, 6.433121, 8.217675], [1.58235, 3.03832, 10.48989], [7.179863, 5.40002, 8.238224], [5.764547, 9.612896, 10.527204], [4.057555, 9.327726, 8.219878], [5.831961, 7.925855, 23.301408]]}, "relaxed_by_dft_angstrom": {"symbols": ["Ti", "Ti", "Ti", "Ti", "Ti", "Ti", "Ti", "Ti", "Ti", "Ti", "Ti", "Ti", "Ti", "Ti", "Ti", "Ti", "Ti", "Ti", "Ti", "Ti", "Ti", "Ti", "Ti", "Ti", "Ti", "Ti", "Ti", "Ti", "Ti", "Ti", "Ti", "Ti", "Ti", "Ti", "Ti", "Ti", "Ti", "Ti", "Ti", "Ti", "Ti", "Ti", "Ti", "Ti", "Ti", "Ti", "Ti", "Ti", "Ti", "Ti", "Ti", "Ti", "Ti", "Ti", "Ti", "Ti", "Ti", "Ti", "Ti", "Ti", "Ti", "Ti", "Ti", "Ti", "Ti", "Ti", "Ti", "Ti", "Ti", "Ti", "Ti", "Ti", "Ti", "Ti", "Ti", "Ti", "Ti", "Ti", "Ti", "Ti", "Ti", "Ti", "Ti", "Ti", "F"], "cell": [[7.33775, 2.541871, 0.0], [1.46755, 7.625613, 0.0], [-0.807153, 4.109358, 27.962689]], "positions": [[0.079768, 4.475317, 22.071577], [5.833126, 6.187285, 24.593521], [1.510499, 7.169166, 22.157708], [0.025332, 6.245598, 24.55147], [2.850419, 9.536409, 22.175447], [1.379232, 8.77097, 24.542881], [2.760883, 4.525473, 22.215956], [2.896588, 11.257809, 24.566946], [4.364137, 6.887918, 22.093727], [2.859258, 6.243479, 24.515547], [5.847358, 9.74593, 22.204554], [4.287098, 8.777072, 24.533664], [7.242411, 12.220679, 22.145867], [5.823053, 11.363813, 24.494225], [-0.035526, 4.53616, 26.82428], [8.088762, 9.736167, 1.195276], [1.42831, 7.080869, 26.867732], [0.753257, 2.110476, 1.190109], [2.869817, 9.603631, 26.869137], [2.228375, 4.655691, 1.231049], [4.359435, 12.162012, 26.858005], [3.68963, 7.209673, 1.199296], [4.347999, 7.07023, 26.819131], [3.70435, 2.112399, 1.190173], [5.812925, 9.621471, 26.796347], [5.1706, 4.659888, 1.188266], [7.294724, 12.140168, 26.86941], [6.621166, 7.183273, 1.188447], [2.20101, 8.020603, 3.512017], [8.024617, 9.730434, 5.819109], [2.230067, 2.913431, 3.545611], [0.799782, 2.05201, 5.817896], [3.729442, 5.527173, 3.546077], [2.225905, 4.652871, 5.719195], [5.163337, 8.043484, 3.531338], [3.656456, 7.273994, 5.80143], [5.154019, 2.991471, 3.510415], [5.247976, 9.729311, 5.799667], [6.659249, 5.491582, 3.509463], [5.191025, 4.717145, 5.81854], [8.056081, 8.059756, 3.54766], [6.577418, 7.122583, 5.801294], [1.176847, 5.886213, 19.795788], [6.855256, 8.249002, 17.491869], [3.967034, 4.925576, 19.808464], [2.252805, 4.636981, 17.47446], [0.836961, 8.857029, 19.75161], [6.435619, 11.229636, 17.489008], [3.413767, 7.832747, 19.784522], [1.77995, 7.520585, 17.463685], [6.125806, 6.637501, 19.738311], [4.504174, 6.485909, 17.450714], [3.031861, 10.796614, 19.797761], [-0.068185, 2.821596, 17.477052], [5.798175, 9.616677, 19.671001], [4.074566, 9.362794, 17.49922], [1.184247, 5.962742, 15.141228], [6.835034, 8.28757, 12.856842], [3.896572, 4.892089, 15.136994], [2.224128, 4.648743, 12.821605], [8.097528, 11.41985, 15.137327], [6.416774, 11.177255, 12.85675], [3.475285, 7.8014, 15.148673], [1.810825, 7.550858, 12.844258], [6.204588, 6.698404, 15.152278], [4.541446, 6.458155, 12.842973], [1.603636, 3.079771, 15.142082], [-0.07856, 2.832703, 12.855221], [5.791364, 9.605426, 15.173105], [4.113534, 9.365404, 12.855418], [1.159756, 6.012966, 10.490536], [6.837888, 8.349446, 8.220809], [3.943102, 4.888829, 10.490218], [2.228396, 4.647299, 8.314723], [8.096227, 11.428324, 10.509979], [4.97444, 3.474067, 8.238416], [3.499752, 7.768298, 10.525783], [1.872391, 7.612164, 8.240125], [6.232187, 6.730133, 10.525221], [4.598, 6.430944, 8.220795], [1.580498, 3.037389, 10.491861], [7.177436, 5.398609, 8.238402], [5.763681, 9.61191, 10.527161], [4.056932, 9.329376, 8.219919], [5.857218, 7.903659, 23.294759]]}}], "run_times": ["r²SCAN lattice constants in the DFT code (2 atoms): 86 s on 16 vCPUs (Intel Xeon).", "r²SCAN equation of state in the DFT code (2 atoms): 23 s on 16 vCPUs (Intel Xeon).", "vibrations with the learned potential PET-MAD (96 atoms): 45 s on 16 vCPUs (AMD EPYC).", "search for sites, and vibrations, with the learned potential PET-MAD, 4 runs (84 to 112 atoms): 270 to 624 s each on 16 vCPUs (AMD EPYC).", "r²SCAN relaxation, 16 runs (84 to 113 atoms): 31 to 1,288 s each on 16 vCPUs (AMD EPYC, Intel Xeon).", "search for the boundary's structure with the learned potential PET-MAD, 3 runs (84 to 112 atoms): 113 to 236 s each on 16 vCPUs (AMD EPYC, Intel Xeon)."]}